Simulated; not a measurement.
{"material": "La in Ag at 500 K", "family": "solutes at the grain boundaries of a chip's metals", "design": {"metal": "Ag", "solute": "La", "kelvin": 500}, "subject": "A solute's segregation to high-angle grain boundaries of a metal", "method": "The DFT code: r²SCAN with PAW at 420 eV and Gaussian smearing of 0.2 eV, extrapolated to none, with spin where the host is Ni, and a starting spin on solutes that may keep one. One solute lies in a cube of 108 atoms, or at one of three high-angle boundaries in a periodic bicrystal of 88 to 100. The learned potential PET-OMat (or PET-MAD, for O and F in Ni) picks up to four sites at each, and DFT relaxes them. The boundaries' widths, the harmonic vibrations and the thermal expansion come from such a potential. White and Coghlan's isotherm combines the sites. Each energy is corrected, from DFT's stress, for the strain that the cell would release if the grain could swell or the boundary widen. The boundary's stiffness is the potential's.", "check_against_measurements": {"summary": "Fourteen pairs, eleven in Cu or Ni and one each in Al, Pt and Nb, were compared with tracer diffusion, Auger spectra, microanalysis and boundary energies (among them Divinski and co-workers' on Ag, Bi, Ge and Ni in Cu), whose methods can differ by 0.3 eV, and by 0.9 for Fe in Cu. The change between two solutes, which was tested only in Cu and Ni, was 0.28 eV off, against 0.46 for predicting no change (in Cu alone, 0.27 against 0.34), with 17 of 18 large changes in the right direction, and our values were on average 0.2 eV too strong, and up to 0.5, or 0.7 for Co in Nb, a metal that isn't offered because one of our boundaries in it is unsound. The measured values were about 0.6 of ours, so the error grows with the strength, and none stronger than −1.1 eV was checked outside Fe. In Fe, which isn't offered, ten pairs did worse than predicting no change (0.55 against 0.35). Six more pairs, whose measurements are probably only bounds, came out 0.2 to 0.7 eV stronger than those, and nothing checks a solute in Ag, the deepest site or the added volume. The clean boundaries' energies, which the reports print, failed a check against hot metals (0.92 J/m² in Cu, against 0.63).", "properties": {"free energy of segregation to the boundaries": {"bar": "missed, with an error in a change of 0.28 eV on the fourteen pairs that we picked after seeing the measurements and before calculating, which is just at the bar and beats the 0.46 of predicting no change, and of 0.47 eV, with 12 of 18 large changes in the right direction, under the rules as first written, where predicting no change gives 0.39", "least_change_taken_as_resolved": "0.55 eV"}}, "failed": {"a clean boundary's energy": "an error in a change of 0.60 in the logarithm, against a bar of 0.30 and 0.50 for predicting no change"}}, "limits": "Three ordered boundaries stand for a polycrystal's. The sites fill independently, so solutes neither attract nor repel one another, beyond their own images 7 to 10 Å away. Whether the solute would dissolve or precipitate isn't tested. A site is set aside if the boundary rebuilds around it and stays so without the solute. In the small cell one grain can slide about 1 Å towards a solute. Such sites are kept, and their number is rough. A solute with no preference comes out near −0.05 eV, since the sites that are counted can make several monolayers. A solute with spin starts from one state in each cell, and no lower one is sought. In test cells of non-magnetic metals, of which only Cu's had a grain boundary, other starts lowered none by more than 0.13 eV, except Co in Au (0.7 eV).", "values": [{"property": "volume that one dissolved atom adds", "value": 19.219, "unit": "Å³"}, {"property": "free energy of segregation to the boundaries", "value": -0.952, "unit": "eV"}, {"property": "segregation energy at the deepest site that was calculated", "value": -1.131, "unit": "eV"}], "free_energy_of_segregation_eV_by_kelvin": {"400": -0.97, "500": -0.952, "600": -0.937, "700": -0.924, "800": -0.912, "900": -0.902}, "report": "Ag is fcc here, with a = 4.105 Å and a bulk modulus of 102 GPa.\nIn the grain, La (in place of one Ag, 12 neighbours at 3.04 Å and the next at 4.08) changes the volume by +19.22 Å³, or +111% of one Ag atom's. The learned potential PET-OMat relaxed that cell, and r²SCAN's forces on it were too small to ask for a further step.\nThe energy to move one La from the grain to each site, without vibrations, so that a negative one attracts it. The learned potential PET-OMat picked and first relaxed these sites, and r²SCAN in the DFT code relaxed them further wherever its forces asked for that. A site's number names a place in that clean boundary, and is the same for every solute in this metal. Its count can take in other sites that are nearly alike.\n  Σ5(210) tilt, clean 0.58 J/m² at 0 K:\n    -1.13 eV, counted as 10.6 sites/nm² (in place of one Ag, 0.7 Å from site 2, 15 neighbours at 3.02–3.52 Å and the next at 4.13)\n    -1.05 eV, counted as 5.3 sites/nm² (in place of one Ag, 0.0 Å from site 3, 12 neighbours at 3.13–3.20 Å and the next at 3.97)\n    -0.99 eV, counted as 5.3 sites/nm² (interstitial, 15 neighbours at 3.02–3.44 Å and the next at 4.11)\n  Σ9(221) tilt, clean 0.45 J/m² at 0 K:\n    -0.70 eV, counted as 4.0 sites/nm² (in place of one Ag, 0.6 Å from site 3, with like sites only 2.90 Å apart, 17 neighbours at 2.90–4.01 Å and the next at 4.37)\n    -0.62 eV, counted as 4.0 sites/nm² (in place of one Ag, 0.7 Å from site 2, with like sites only 2.90 Å apart, 15 neighbours at 2.88–3.73 Å and the next at 4.04)\n    -0.38 eV, counted as 4.0 sites/nm² (in place of one Ag, 0.5 Å from site 5, with like sites only 2.90 Å apart, 13 neighbours at 2.97–3.54 Å and the next at 4.19)\n  Σ5(100) twist, clean 0.47 J/m² at 0 K:\n    -0.97 eV, counted as 4.7 sites/nm² (in place of one Ag, with the grains slid, 12 neighbours at 3.11–3.18 Å and the next at 3.92)\n    -0.94 eV, counted as 4.7 sites/nm² (in place of one Ag, 0.3 Å from site 4, 12 neighbours at 3.11–3.17 Å and the next at 3.91)\n    -0.92 eV, counted as 19.0 sites/nm² (in place of one Ag, 0.5 Å from site 3, with like sites only 2.85 Å apart, 13 neighbours at 3.01–3.47 Å and the next at 3.76)\n    -0.42 eV, counted as 0.6 sites/nm² (interstitial, with the grains slid, 12 neighbours at 2.90–3.40 Å and the next at 3.70)\n    Sites set aside, since the metal stayed rebuilt in the potential once the solute was gone: 1.\nTo the three boundaries together, at 500 K and a quarter of a monolayer, the free energy of segregation is -0.95 eV. It would be -1.05 without the vibrations and thermal expansion, which are the learned potential's, on the structures that it relaxed.", "cells": [{"cell": "clean grain", "dft_version": "0.2.0", "k_mesh": [6, 6, 6], "energy_eV": -821225.5032094361, "stress_GPa": [[0.0319, -0.0, 0.0], [-0.0, 0.0319, -0.0], [0.0, -0.0, 0.0319]], "total_site_moment_bohr_magnetons": 0.0, "start_made_by": "the ideal lattice", "start_angstrom": {"symbols": ["Ag", "Ag", "Ag", "Ag", "Ag", "Ag", "Ag", "Ag", "Ag", "Ag", "Ag", "Ag", "Ag", "Ag", "Ag", "Ag", "Ag", "Ag", "Ag", "Ag", "Ag", "Ag", "Ag", "Ag", "Ag", "Ag", "Ag", "Ag", "Ag", "Ag", "Ag", "Ag", "Ag", "Ag", "Ag", "Ag", "Ag", "Ag", "Ag", "Ag", "Ag", "Ag", "Ag", "Ag", "Ag", "Ag", "Ag", "Ag", "Ag", "Ag", "Ag", "Ag", "Ag", "Ag", "Ag", "Ag", "Ag", "Ag", "Ag", "Ag", "Ag", "Ag", "Ag", "Ag", "Ag", "Ag", "Ag", "Ag", "Ag", "Ag", "Ag", "Ag", "Ag", "Ag", "Ag", "Ag", "Ag", "Ag", "Ag", "Ag", "Ag", "Ag", "Ag", "Ag", "Ag", "Ag", "Ag", "Ag", "Ag", "Ag", "Ag", "Ag", "Ag", "Ag", "Ag", "Ag", "Ag", "Ag", "Ag", "Ag", "Ag", "Ag", "Ag", "Ag", "Ag", "Ag", "Ag", "Ag"], "cell": [[12.3144, 0.0, 0.0], [0.0, 12.3144, 0.0], [0.0, 0.0, 12.3144]], "positions": [[0.0, 0.0, 0.0], [0.0, 2.0524, 2.0524], [2.0524, 0.0, 2.0524], [2.0524, 2.0524, 0.0], [0.0, 0.0, 4.1048], [0.0, 2.0524, 6.1572], [2.0524, 0.0, 6.1572], [2.0524, 2.0524, 4.1048], [0.0, 0.0, 8.2096], [0.0, 2.0524, 10.262], [2.0524, 0.0, 10.262], [2.0524, 2.0524, 8.2096], [0.0, 4.1048, 0.0], [0.0, 6.1572, 2.0524], [2.0524, 4.1048, 2.0524], [2.0524, 6.1572, 0.0], [0.0, 4.1048, 4.1048], [0.0, 6.1572, 6.1572], [2.0524, 4.1048, 6.1572], [2.0524, 6.1572, 4.1048], [0.0, 4.1048, 8.2096], [0.0, 6.1572, 10.262], [2.0524, 4.1048, 10.262], [2.0524, 6.1572, 8.2096], [0.0, 8.2096, 0.0], [0.0, 10.262, 2.0524], [2.0524, 8.2096, 2.0524], [2.0524, 10.262, 0.0], [0.0, 8.2096, 4.1048], [0.0, 10.262, 6.1572], [2.0524, 8.2096, 6.1572], [2.0524, 10.262, 4.1048], [0.0, 8.2096, 8.2096], [0.0, 10.262, 10.262], [2.0524, 8.2096, 10.262], [2.0524, 10.262, 8.2096], [4.1048, 0.0, 0.0], [4.1048, 2.0524, 2.0524], [6.1572, 0.0, 2.0524], [6.1572, 2.0524, 0.0], [4.1048, 0.0, 4.1048], [4.1048, 2.0524, 6.1572], [6.1572, 0.0, 6.1572], [6.1572, 2.0524, 4.1048], [4.1048, 0.0, 8.2096], [4.1048, 2.0524, 10.262], [6.1572, 0.0, 10.262], [6.1572, 2.0524, 8.2096], [4.1048, 4.1048, 0.0], [4.1048, 6.1572, 2.0524], [6.1572, 4.1048, 2.0524], [6.1572, 6.1572, 0.0], [4.1048, 4.1048, 4.1048], [4.1048, 6.1572, 6.1572], [6.1572, 4.1048, 6.1572], [6.1572, 6.1572, 4.1048], [4.1048, 4.1048, 8.2096], [4.1048, 6.1572, 10.262], [6.1572, 4.1048, 10.262], [6.1572, 6.1572, 8.2096], [4.1048, 8.2096, 0.0], [4.1048, 10.262, 2.0524], [6.1572, 8.2096, 2.0524], [6.1572, 10.262, 0.0], [4.1048, 8.2096, 4.1048], [4.1048, 10.262, 6.1572], [6.1572, 8.2096, 6.1572], [6.1572, 10.262, 4.1048], [4.1048, 8.2096, 8.2096], [4.1048, 10.262, 10.262], [6.1572, 8.2096, 10.262], [6.1572, 10.262, 8.2096], [8.2096, 0.0, 0.0], [8.2096, 2.0524, 2.0524], [10.262, 0.0, 2.0524], [10.262, 2.0524, 0.0], [8.2096, 0.0, 4.1048], [8.2096, 2.0524, 6.1572], [10.262, 0.0, 6.1572], [10.262, 2.0524, 4.1048], [8.2096, 0.0, 8.2096], [8.2096, 2.0524, 10.262], [10.262, 0.0, 10.262], [10.262, 2.0524, 8.2096], [8.2096, 4.1048, 0.0], [8.2096, 6.1572, 2.0524], [10.262, 4.1048, 2.0524], [10.262, 6.1572, 0.0], [8.2096, 4.1048, 4.1048], [8.2096, 6.1572, 6.1572], [10.262, 4.1048, 6.1572], [10.262, 6.1572, 4.1048], [8.2096, 4.1048, 8.2096], [8.2096, 6.1572, 10.262], [10.262, 4.1048, 10.262], [10.262, 6.1572, 8.2096], [8.2096, 8.2096, 0.0], [8.2096, 10.262, 2.0524], [10.262, 8.2096, 2.0524], [10.262, 10.262, 0.0], [8.2096, 8.2096, 4.1048], [8.2096, 10.262, 6.1572], [10.262, 8.2096, 6.1572], [10.262, 10.262, 4.1048], [8.2096, 8.2096, 8.2096], [8.2096, 10.262, 10.262], [10.262, 8.2096, 10.262], [10.262, 10.262, 8.2096]]}, "relaxed_by_dft_angstrom": {"symbols": ["Ag", "Ag", "Ag", "Ag", "Ag", "Ag", "Ag", "Ag", "Ag", "Ag", "Ag", "Ag", "Ag", "Ag", "Ag", "Ag", "Ag", "Ag", "Ag", "Ag", "Ag", "Ag", "Ag", "Ag", "Ag", "Ag", "Ag", "Ag", "Ag", "Ag", "Ag", "Ag", "Ag", "Ag", "Ag", "Ag", "Ag", "Ag", "Ag", "Ag", "Ag", "Ag", "Ag", "Ag", "Ag", "Ag", "Ag", "Ag", "Ag", "Ag", "Ag", "Ag", "Ag", "Ag", "Ag", "Ag", "Ag", "Ag", "Ag", "Ag", "Ag", "Ag", "Ag", "Ag", "Ag", "Ag", "Ag", "Ag", "Ag", "Ag", "Ag", "Ag", "Ag", "Ag", "Ag", "Ag", "Ag", "Ag", "Ag", "Ag", "Ag", "Ag", "Ag", "Ag", "Ag", "Ag", "Ag", "Ag", "Ag", "Ag", "Ag", "Ag", "Ag", "Ag", "Ag", "Ag", "Ag", "Ag", "Ag", "Ag", "Ag", "Ag", "Ag", "Ag", "Ag", "Ag", "Ag", "Ag"], "cell": [[12.3144, 0.0, 0.0], [0.0, 12.3144, 0.0], [0.0, 0.0, 12.3144]], "positions": [[0.0, 0.0, 0.0], [0.0, 2.0524, 2.0524], [2.0524, 0.0, 2.0524], [2.0524, 2.0524, 0.0], [0.0, 0.0, 4.1048], [0.0, 2.0524, 6.1572], [2.0524, 0.0, 6.1572], [2.0524, 2.0524, 4.1048], [0.0, 0.0, 8.2096], [0.0, 2.0524, 10.262], [2.0524, 0.0, 10.262], [2.0524, 2.0524, 8.2096], [0.0, 4.1048, 0.0], [0.0, 6.1572, 2.0524], [2.0524, 4.1048, 2.0524], [2.0524, 6.1572, 0.0], [0.0, 4.1048, 4.1048], [0.0, 6.1572, 6.1572], [2.0524, 4.1048, 6.1572], [2.0524, 6.1572, 4.1048], [0.0, 4.1048, 8.2096], [0.0, 6.1572, 10.262], [2.0524, 4.1048, 10.262], [2.0524, 6.1572, 8.2096], [0.0, 8.2096, 0.0], [0.0, 10.262, 2.0524], [2.0524, 8.2096, 2.0524], [2.0524, 10.262, 0.0], [0.0, 8.2096, 4.1048], [0.0, 10.262, 6.1572], [2.0524, 8.2096, 6.1572], [2.0524, 10.262, 4.1048], [0.0, 8.2096, 8.2096], [0.0, 10.262, 10.262], [2.0524, 8.2096, 10.262], [2.0524, 10.262, 8.2096], [4.1048, 0.0, 0.0], [4.1048, 2.0524, 2.0524], [6.1572, 0.0, 2.0524], [6.1572, 2.0524, 0.0], [4.1048, 0.0, 4.1048], [4.1048, 2.0524, 6.1572], [6.1572, 0.0, 6.1572], [6.1572, 2.0524, 4.1048], [4.1048, 0.0, 8.2096], [4.1048, 2.0524, 10.262], [6.1572, 0.0, 10.262], [6.1572, 2.0524, 8.2096], [4.1048, 4.1048, 0.0], [4.1048, 6.1572, 2.0524], [6.1572, 4.1048, 2.0524], [6.1572, 6.1572, 0.0], [4.1048, 4.1048, 4.1048], [4.1048, 6.1572, 6.1572], [6.1572, 4.1048, 6.1572], [6.1572, 6.1572, 4.1048], [4.1048, 4.1048, 8.2096], [4.1048, 6.1572, 10.262], [6.1572, 4.1048, 10.262], [6.1572, 6.1572, 8.2096], [4.1048, 8.2096, 0.0], [4.1048, 10.262, 2.0524], [6.1572, 8.2096, 2.0524], [6.1572, 10.262, 0.0], [4.1048, 8.2096, 4.1048], [4.1048, 10.262, 6.1572], [6.1572, 8.2096, 6.1572], [6.1572, 10.262, 4.1048], [4.1048, 8.2096, 8.2096], [4.1048, 10.262, 10.262], [6.1572, 8.2096, 10.262], [6.1572, 10.262, 8.2096], [8.2096, 0.0, 0.0], [8.2096, 2.0524, 2.0524], [10.262, 0.0, 2.0524], [10.262, 2.0524, 0.0], [8.2096, 0.0, 4.1048], [8.2096, 2.0524, 6.1572], [10.262, 0.0, 6.1572], [10.262, 2.0524, 4.1048], [8.2096, 0.0, 8.2096], [8.2096, 2.0524, 10.262], [10.262, 0.0, 10.262], [10.262, 2.0524, 8.2096], [8.2096, 4.1048, 0.0], [8.2096, 6.1572, 2.0524], [10.262, 4.1048, 2.0524], [10.262, 6.1572, 0.0], [8.2096, 4.1048, 4.1048], [8.2096, 6.1572, 6.1572], [10.262, 4.1048, 6.1572], [10.262, 6.1572, 4.1048], [8.2096, 4.1048, 8.2096], [8.2096, 6.1572, 10.262], [10.262, 4.1048, 10.262], [10.262, 6.1572, 8.2096], [8.2096, 8.2096, 0.0], [8.2096, 10.262, 2.0524], [10.262, 8.2096, 2.0524], [10.262, 10.262, 0.0], [8.2096, 8.2096, 4.1048], [8.2096, 10.262, 6.1572], [10.262, 8.2096, 6.1572], [10.262, 10.262, 4.1048], [8.2096, 8.2096, 8.2096], [8.2096, 10.262, 10.262], [10.262, 8.2096, 10.262], [10.262, 10.262, 8.2096]]}}, {"cell": "grain with one La", "site": "in place of one Ag, 12 neighbours at 3.04 Å and the next at 4.08", "energy_from_the_grain_eV": 0.0, "k_mesh": [6, 6, 6], "energy_eV": -819886.1296679976, "stress_GPa": [[-1.0199, -0.0, -0.0], [-0.0, -1.0199, -0.0], [-0.0, -0.0, -1.0199]], "total_site_moment_bohr_magnetons": 0.0, "start_made_by": "relaxation in the learned potential PET-OMat", "start_angstrom": {"symbols": ["La", "Ag", "Ag", "Ag", "Ag", "Ag", "Ag", "Ag", "Ag", "Ag", "Ag", "Ag", "Ag", "Ag", "Ag", "Ag", "Ag", "Ag", "Ag", "Ag", "Ag", "Ag", "Ag", "Ag", "Ag", "Ag", "Ag", "Ag", "Ag", "Ag", "Ag", "Ag", "Ag", "Ag", "Ag", "Ag", "Ag", "Ag", "Ag", "Ag", "Ag", "Ag", "Ag", "Ag", "Ag", "Ag", "Ag", "Ag", "Ag", "Ag", "Ag", "Ag", "Ag", "Ag", "Ag", "Ag", "Ag", "Ag", "Ag", "Ag", "Ag", "Ag", "Ag", "Ag", "Ag", "Ag", "Ag", "Ag", "Ag", "Ag", "Ag", "Ag", "Ag", "Ag", "Ag", "Ag", "Ag", "Ag", "Ag", "Ag", "Ag", "Ag", "Ag", "Ag", "Ag", "Ag", "Ag", "Ag", "Ag", "Ag", "Ag", "Ag", "Ag", "Ag", "Ag", "Ag", "Ag", "Ag", "Ag", "Ag", "Ag", "Ag", "Ag", "Ag", "Ag", "Ag", "Ag", "Ag"], "cell": [[12.3144, 0.0, 0.0], [0.0, 12.3144, 0.0], [0.0, 0.0, 12.3144]], "positions": [[0.001142, 0.002503, 0.005775], [0.001142, 2.149951, 2.153223], [2.14859, 0.002503, 2.153223], [2.14859, 2.149951, 0.005775], [0.001142, 0.002503, 4.086747], [0.001142, 2.048007, 6.162975], [2.046645, 0.002503, 6.162975], [2.066606, 2.067967, 4.132911], [0.001142, 0.002503, 8.239203], [0.001142, 2.149951, 10.172727], [2.14859, 0.002503, 10.172727], [2.066606, 2.067967, 8.19304], [0.001142, 4.083475, 0.005775], [0.001142, 6.159703, 2.051279], [2.066606, 4.129639, 2.071239], [2.046645, 6.159703, 0.005775], [0.001142, 4.149036, 4.152308], [0.001142, 6.159703, 6.162975], [2.063179, 4.111838, 6.162975], [2.063179, 6.159703, 4.11511], [0.001142, 4.149036, 8.173642], [0.001142, 6.159703, 10.274671], [2.066606, 4.129639, 10.254711], [2.063179, 6.159703, 8.21084], [0.001142, 8.235931, 0.005775], [0.001142, 10.169455, 2.153223], [2.066606, 8.189768, 2.071239], [2.14859, 10.169455, 0.005775], [0.001142, 8.17037, 4.152308], [0.001142, 10.2714, 6.162975], [2.063179, 8.207569, 6.162975], [2.066606, 10.251439, 4.132911], [0.001142, 8.17037, 8.173642], [0.001142, 10.169455, 10.172727], [2.066606, 8.189768, 10.254711], [2.066606, 10.251439, 8.19304], [4.082114, 0.002503, 0.005775], [4.128277, 2.067967, 2.071239], [6.158342, 0.002503, 2.051279], [6.158342, 2.048007, 0.005775], [4.147675, 0.002503, 4.152308], [4.110476, 2.06454, 6.162975], [6.158342, 0.002503, 6.162975], [6.158342, 2.06454, 4.11511], [4.147675, 0.002503, 8.173642], [4.128277, 2.067967, 10.254711], [6.158342, 0.002503, 10.274671], [6.158342, 2.06454, 8.21084], [4.147675, 4.149036, 0.005775], [4.110476, 6.159703, 2.067812], [6.158342, 4.111838, 2.067812], [6.158342, 6.159703, 0.005775], [4.11076, 4.112121, 4.115393], [4.110691, 6.159703, 6.162975], [6.158342, 4.112053, 6.162975], [6.158342, 6.159703, 4.115325], [4.11076, 4.112121, 8.210557], [4.110476, 6.159703, 10.258138], [6.158342, 4.111838, 10.258138], [6.158342, 6.159703, 8.210626], [4.147675, 8.17037, 0.005775], [4.128277, 10.251439, 2.071239], [6.158342, 8.207569, 2.067812], [6.158342, 10.2714, 0.005775], [4.11076, 8.207285, 4.115393], [4.110476, 10.254866, 6.162975], [6.158342, 8.207354, 6.162975], [6.158342, 10.254866, 4.11511], [4.11076, 8.207285, 8.210557], [4.128277, 10.251439, 10.254711], [6.158342, 8.207569, 10.258138], [6.158342, 10.254866, 8.21084], [8.234569, 0.002503, 0.005775], [8.188406, 2.067967, 2.071239], [10.168093, 0.002503, 2.153223], [10.168093, 2.149951, 0.005775], [8.169008, 0.002503, 4.152308], [8.206207, 2.06454, 6.162975], [10.270038, 0.002503, 6.162975], [10.250077, 2.067967, 4.132911], [8.169008, 0.002503, 8.173642], [8.188406, 2.067967, 10.254711], [10.168093, 0.002503, 10.172727], [10.250077, 2.067967, 8.19304], [8.169008, 4.149036, 0.005775], [8.206207, 6.159703, 2.067812], [10.250077, 4.129639, 2.071239], [10.270038, 6.159703, 0.005775], [8.205923, 4.112121, 4.115393], [8.205992, 6.159703, 6.162975], [10.253504, 4.111838, 6.162975], [10.253504, 6.159703, 4.11511], [8.205923, 4.112121, 8.210557], [8.206207, 6.159703, 10.258138], [10.250077, 4.129639, 10.254711], [10.253504, 6.159703, 8.21084], [8.169008, 8.17037, 0.005775], [8.188406, 10.251439, 2.071239], [10.250077, 8.189768, 2.071239], [10.168093, 10.169455, 0.005775], [8.205923, 8.207285, 4.115393], [8.206207, 10.254866, 6.162975], [10.253504, 8.207569, 6.162975], [10.250077, 10.251439, 4.132911], [8.205923, 8.207285, 8.210557], [8.188406, 10.251439, 10.254711], [10.250077, 8.189768, 10.254711], [10.250077, 10.251439, 8.19304]]}, "relaxed_by_dft_angstrom": {"symbols": ["La", "Ag", "Ag", "Ag", "Ag", "Ag", "Ag", "Ag", "Ag", "Ag", "Ag", "Ag", "Ag", "Ag", "Ag", "Ag", "Ag", "Ag", "Ag", "Ag", "Ag", "Ag", "Ag", "Ag", "Ag", "Ag", "Ag", "Ag", "Ag", "Ag", "Ag", "Ag", "Ag", "Ag", "Ag", "Ag", "Ag", "Ag", "Ag", "Ag", "Ag", "Ag", "Ag", "Ag", "Ag", "Ag", "Ag", "Ag", "Ag", "Ag", "Ag", "Ag", "Ag", "Ag", "Ag", "Ag", "Ag", "Ag", "Ag", "Ag", "Ag", "Ag", "Ag", "Ag", "Ag", "Ag", "Ag", "Ag", "Ag", "Ag", "Ag", "Ag", "Ag", "Ag", "Ag", "Ag", "Ag", "Ag", "Ag", "Ag", "Ag", "Ag", "Ag", "Ag", "Ag", "Ag", "Ag", "Ag", "Ag", "Ag", "Ag", "Ag", "Ag", "Ag", "Ag", "Ag", "Ag", "Ag", "Ag", "Ag", "Ag", "Ag", "Ag", "Ag", "Ag", "Ag", "Ag", "Ag"], "cell": [[12.3144, 0.0, 0.0], [0.0, 12.3144, 0.0], [0.0, 0.0, 12.3144]], "positions": [[0.001142, 0.002503, 0.005775], [0.001142, 2.149951, 2.153223], [2.14859, 0.002503, 2.153223], [2.14859, 2.149951, 0.005775], [0.001142, 0.002503, 4.086747], [0.001142, 2.048007, 6.162975], [2.046645, 0.002503, 6.162975], [2.066606, 2.067967, 4.132911], [0.001142, 0.002503, 8.239203], [0.001142, 2.149951, 10.172727], [2.14859, 0.002503, 10.172727], [2.066606, 2.067967, 8.19304], [0.001142, 4.083475, 0.005775], [0.001142, 6.159703, 2.051279], [2.066606, 4.129639, 2.071239], [2.046645, 6.159703, 0.005775], [0.001142, 4.149036, 4.152308], [0.001142, 6.159703, 6.162975], [2.063179, 4.111838, 6.162975], [2.063179, 6.159703, 4.11511], [0.001142, 4.149036, 8.173642], [0.001142, 6.159703, 10.274671], [2.066606, 4.129639, 10.254711], [2.063179, 6.159703, 8.21084], [0.001142, 8.235931, 0.005775], [0.001142, 10.169455, 2.153223], [2.066606, 8.189768, 2.071239], [2.14859, 10.169455, 0.005775], [0.001142, 8.17037, 4.152308], [0.001142, 10.271399, 6.162975], [2.063179, 8.207568, 6.162975], [2.066606, 10.251439, 4.132911], [0.001142, 8.17037, 8.173642], [0.001142, 10.169455, 10.172727], [2.066606, 8.189768, 10.254711], [2.066606, 10.251439, 8.19304], [4.082114, 0.002503, 0.005775], [4.128277, 2.067967, 2.071239], [6.158342, 0.002503, 2.051279], [6.158342, 2.048007, 0.005775], [4.147675, 0.002503, 4.152308], [4.110476, 2.06454, 6.162975], [6.158342, 0.002503, 6.162975], [6.158342, 2.06454, 4.11511], [4.147675, 0.002503, 8.173642], [4.128277, 2.067967, 10.254711], [6.158342, 0.002503, 10.274671], [6.158342, 2.06454, 8.21084], [4.147675, 4.149036, 0.005775], [4.110476, 6.159703, 2.067812], [6.158342, 4.111838, 2.067812], [6.158342, 6.159703, 0.005775], [4.11076, 4.112121, 4.115393], [4.110691, 6.159703, 6.162975], [6.158342, 4.112053, 6.162975], [6.158342, 6.159703, 4.115325], [4.11076, 4.112121, 8.210557], [4.110476, 6.159703, 10.258138], [6.158342, 4.111838, 10.258138], [6.158342, 6.159703, 8.210626], [4.147675, 8.17037, 0.005775], [4.128277, 10.251439, 2.071239], [6.158342, 8.207568, 2.067812], [6.158342, 10.271399, 0.005775], [4.11076, 8.207285, 4.115393], [4.110476, 10.254866, 6.162975], [6.158342, 8.207354, 6.162975], [6.158342, 10.254866, 4.11511], [4.11076, 8.207285, 8.210557], [4.128277, 10.251439, 10.254711], [6.158342, 8.207568, 10.258138], [6.158342, 10.254866, 8.21084], [8.234569, 0.002503, 0.005775], [8.188406, 2.067967, 2.071239], [10.168094, 0.002503, 2.153223], [10.168094, 2.149951, 0.005775], [8.169008, 0.002503, 4.152308], [8.206207, 2.06454, 6.162975], [10.270038, 0.002503, 6.162975], [10.250078, 2.067967, 4.132911], [8.169008, 0.002503, 8.173642], [8.188406, 2.067967, 10.254711], [10.168094, 0.002503, 10.172727], [10.250078, 2.067967, 8.19304], [8.169008, 4.149036, 0.005775], [8.206207, 6.159703, 2.067812], [10.250078, 4.129639, 2.071239], [10.270038, 6.159703, 0.005775], [8.205924, 4.112121, 4.115393], [8.205992, 6.159703, 6.162975], [10.253504, 4.111838, 6.162975], [10.253504, 6.159703, 4.11511], [8.205924, 4.112121, 8.210557], [8.206207, 6.159703, 10.258138], [10.250078, 4.129639, 10.254711], [10.253504, 6.159703, 8.21084], [8.169008, 8.17037, 0.005775], [8.188406, 10.251439, 2.071239], [10.250078, 8.189768, 2.071239], [10.168094, 10.169455, 0.005775], [8.205924, 8.207285, 4.115393], [8.206207, 10.254866, 6.162975], [10.253504, 8.207568, 6.162975], [10.250078, 10.251439, 4.132911], [8.205924, 8.207285, 8.210557], [8.188406, 10.251439, 10.254711], [10.250078, 8.189768, 10.254711], [10.250078, 10.251439, 8.19304]]}}, {"cell": "clean Σ5(210) tilt boundary", "dft_version": "0.2.0", "k_mesh": [4, 4, 2], "energy_eV": -669141.2362920506, "stress_GPa": [[1.3057, 0.0132, -0.051], [0.0132, 1.2014, -0.0034], [-0.051, -0.0034, -0.1308]], "total_site_moment_bohr_magnetons": 0.0, "start_made_by": "relaxation in the learned potential PET-OMat", "start_angstrom": {"symbols": ["Ag", "Ag", "Ag", "Ag", "Ag", "Ag", "Ag", "Ag", "Ag", "Ag", "Ag", "Ag", "Ag", "Ag", "Ag", "Ag", "Ag", "Ag", "Ag", "Ag", "Ag", "Ag", "Ag", "Ag", "Ag", "Ag", "Ag", "Ag", "Ag", "Ag", "Ag", "Ag", "Ag", "Ag", "Ag", "Ag", "Ag", "Ag", "Ag", "Ag", "Ag", "Ag", "Ag", "Ag", "Ag", "Ag", "Ag", "Ag", "Ag", "Ag", "Ag", "Ag", "Ag", "Ag", "Ag", "Ag", "Ag", "Ag", "Ag", "Ag", "Ag", "Ag", "Ag", "Ag", "Ag", "Ag", "Ag", "Ag", "Ag", "Ag", "Ag", "Ag", "Ag", "Ag", "Ag", "Ag", "Ag", "Ag", "Ag", "Ag", "Ag", "Ag", "Ag", "Ag", "Ag", "Ag", "Ag", "Ag"], "cell": [[8.2096, 0.0, 0.0], [0.0, 9.178612, 0.0], [-2.086607, -0.99435, 21.018016]], "positions": [[4.089024, 8.256293, 16.627989], [6.142003, 0.903099, 17.234686], [4.088238, 2.681106, 18.264628], [4.086568, -0.025591, 19.234458], [6.138613, 1.785437, 20.091038], [6.138216, -0.969937, 21.029287], [2.067226, 1.858345, 0.949521], [4.119271, 3.669373, 1.806101], [4.117601, 0.962676, 2.775931], [2.063837, 2.740683, 3.805873], [2.064415, -0.023205, 4.41257], [4.09485, 1.889257, 15.314004], [6.152598, 3.696164, 14.006377], [2.047159, 0.931087, 13.394127], [4.10083, 2.707846, 12.372194], [4.102263, 0.012988, 11.399989], [2.05052, 1.821891, 10.520279], [4.103576, 3.630794, 9.64057], [4.10501, 0.935936, 8.668365], [6.158681, 2.712695, 7.646432], [2.053241, -0.052382, 7.034182], [4.11099, 1.754525, 5.726555], [6.141424, 3.666987, 16.627989], [-0.015197, 5.492405, 17.234686], [6.140638, 7.270412, 18.264628], [6.138968, 4.563715, 19.234458], [-0.018587, 6.374743, 20.091038], [-0.018984, 3.619369, 21.029287], [4.119626, 6.447651, 0.949521], [6.171671, 8.258678, 1.806101], [6.170001, 5.551982, 2.775931], [4.116237, 7.329989, 3.805873], [4.116815, 4.566101, 4.41257], [6.14725, 6.478562, 15.314004], [-0.004602, 8.28547, 14.006377], [4.099559, 5.520393, 13.394127], [6.15323, 7.297152, 12.372194], [6.154663, 4.602294, 11.399989], [4.10292, 6.411197, 10.520279], [6.155976, 8.2201, 9.64057], [6.15741, 5.525242, 8.668365], [0.001481, 7.302001, 7.646432], [4.105641, 4.536924, 7.034182], [6.16339, 6.343831, 5.726555], [-0.015776, 8.256293, 16.627989], [2.037203, 0.903099, 17.234686], [-0.016562, 2.681106, 18.264628], [-0.018232, -0.025591, 19.234458], [2.033813, 1.785437, 20.091038], [2.033416, -0.969937, 21.029287], [6.172026, 1.858345, 0.949521], [0.014471, 3.669373, 1.806101], [0.012801, 0.962676, 2.775931], [6.168637, 2.740683, 3.805873], [6.169215, -0.023205, 4.41257], [-0.00995, 1.889257, 15.314004], [2.047798, 3.696164, 14.006377], [6.151959, 0.931087, 13.394127], [-0.00397, 2.707846, 12.372194], [-0.002537, 0.012988, 11.399989], [6.15532, 1.821891, 10.520279], [-0.001224, 3.630794, 9.64057], [0.00021, 0.935936, 8.668365], [2.053881, 2.712695, 7.646432], [6.158041, -0.052382, 7.034182], [0.00619, 1.754525, 5.726555], [2.036624, 3.666987, 16.627989], [4.089603, 5.492405, 17.234686], [2.035838, 7.270412, 18.264628], [2.034168, 4.563715, 19.234458], [4.086213, 6.374743, 20.091038], [4.085816, 3.619369, 21.029287], [0.014826, 6.447651, 0.949521], [2.066871, 8.258678, 1.806101], [2.065201, 5.551982, 2.775931], [0.011437, 7.329989, 3.805873], [0.012015, 4.566101, 4.41257], [2.04245, 6.478562, 15.314004], [4.100198, 8.28547, 14.006377], [-0.005241, 5.520393, 13.394127], [2.04843, 7.297152, 12.372194], [2.049863, 4.602294, 11.399989], [-0.00188, 6.411197, 10.520279], [2.051176, 8.2201, 9.64057], [2.05261, 5.525242, 8.668365], [4.106281, 7.302001, 7.646432], [0.000841, 4.536924, 7.034182], [2.05859, 6.343831, 5.726555]]}, "relaxed_by_dft_angstrom": {"symbols": ["Ag", "Ag", "Ag", "Ag", "Ag", "Ag", "Ag", "Ag", "Ag", "Ag", "Ag", "Ag", "Ag", "Ag", "Ag", "Ag", "Ag", "Ag", "Ag", "Ag", "Ag", "Ag", "Ag", "Ag", "Ag", "Ag", "Ag", "Ag", "Ag", "Ag", "Ag", "Ag", "Ag", "Ag", "Ag", "Ag", "Ag", "Ag", "Ag", "Ag", "Ag", "Ag", "Ag", "Ag", "Ag", "Ag", "Ag", "Ag", "Ag", "Ag", "Ag", "Ag", "Ag", "Ag", "Ag", "Ag", "Ag", "Ag", "Ag", "Ag", "Ag", "Ag", "Ag", "Ag", "Ag", "Ag", "Ag", "Ag", "Ag", "Ag", "Ag", "Ag", "Ag", "Ag", "Ag", "Ag", "Ag", "Ag", "Ag", "Ag", "Ag", "Ag", "Ag", "Ag", "Ag", "Ag", "Ag", "Ag"], "cell": [[8.2096, 0.0, 0.0], [0.0, 9.178612, 0.0], [-2.086607, -0.99435, 21.018016]], "positions": [[4.089024, 8.256293, 16.627989], [6.142003, 0.903099, 17.234686], [4.088238, 2.681106, 18.264628], [4.086568, -0.025591, 19.234458], [6.138613, 1.785437, 20.091038], [6.138216, -0.969937, 21.029287], [2.067226, 1.858345, 0.949521], [4.119271, 3.669373, 1.806101], [4.117601, 0.962676, 2.775931], [2.063837, 2.740683, 3.805873], [2.064415, -0.023205, 4.41257], [4.09485, 1.889257, 15.314004], [6.152598, 3.696164, 14.006377], [2.047159, 0.931087, 13.394127], [4.10083, 2.707846, 12.372194], [4.102263, 0.012988, 11.399989], [2.05052, 1.821891, 10.520279], [4.103576, 3.630794, 9.64057], [4.10501, 0.935936, 8.668365], [6.158681, 2.712695, 7.646432], [2.053241, -0.052382, 7.034182], [4.11099, 1.754525, 5.726555], [6.141424, 3.666987, 16.627989], [-0.015197, 5.492405, 17.234686], [6.140638, 7.270412, 18.264628], [6.138968, 4.563715, 19.234458], [-0.018587, 6.374743, 20.091038], [-0.018984, 3.619369, 21.029287], [4.119626, 6.447651, 0.949521], [6.171671, 8.258679, 1.806101], [6.170001, 5.551982, 2.775931], [4.116237, 7.329989, 3.805873], [4.116815, 4.566101, 4.41257], [6.14725, 6.478563, 15.314004], [-0.004602, 8.28547, 14.006377], [4.099559, 5.520393, 13.394127], [6.15323, 7.297152, 12.372194], [6.154663, 4.602294, 11.399989], [4.10292, 6.411197, 10.520279], [6.155976, 8.2201, 9.64057], [6.15741, 5.525242, 8.668365], [0.001481, 7.302001, 7.646432], [4.105641, 4.536924, 7.034182], [6.16339, 6.343831, 5.726555], [-0.015776, 8.256293, 16.627989], [2.037203, 0.903099, 17.234686], [-0.016562, 2.681106, 18.264628], [-0.018232, -0.025591, 19.234458], [2.033813, 1.785437, 20.091038], [2.033416, -0.969937, 21.029287], [6.172026, 1.858345, 0.949521], [0.014471, 3.669373, 1.806101], [0.012801, 0.962676, 2.775931], [6.168637, 2.740683, 3.805873], [6.169215, -0.023205, 4.41257], [-0.00995, 1.889257, 15.314004], [2.047798, 3.696164, 14.006377], [6.151959, 0.931087, 13.394127], [-0.00397, 2.707846, 12.372194], [-0.002537, 0.012988, 11.399989], [6.15532, 1.821891, 10.520279], [-0.001224, 3.630794, 9.64057], [0.00021, 0.935936, 8.668365], [2.053881, 2.712695, 7.646432], [6.158041, -0.052382, 7.034182], [0.00619, 1.754525, 5.726555], [2.036624, 3.666987, 16.627989], [4.089603, 5.492405, 17.234686], [2.035838, 7.270412, 18.264628], [2.034168, 4.563715, 19.234458], [4.086213, 6.374743, 20.091038], [4.085816, 3.619369, 21.029287], [0.014826, 6.447651, 0.949521], [2.066871, 8.258679, 1.806101], [2.065201, 5.551982, 2.775931], [0.011437, 7.329989, 3.805873], [0.012015, 4.566101, 4.41257], [2.04245, 6.478563, 15.314004], [4.100198, 8.28547, 14.006377], [-0.005241, 5.520393, 13.394127], [2.04843, 7.297152, 12.372194], [2.049863, 4.602294, 11.399989], [-0.00188, 6.411197, 10.520279], [2.051176, 8.2201, 9.64057], [2.05261, 5.525242, 8.668365], [4.106281, 7.302001, 7.646432], [0.000841, 4.536924, 7.034182], [2.05859, 6.343831, 5.726555]]}}, {"cell": "Σ5(210) tilt boundary with one La", "site": "in place of one Ag, 0.7 Å from site 2, 15 neighbours at 3.02–3.52 Å and the next at 4.13", "energy_from_the_grain_eV": -1.131, "k_mesh": [4, 4, 2], "energy_eV": -667803.0416518239, "stress_GPa": [[0.2723, 0.0166, -0.0415], [0.0166, -0.1181, 0.2936], [-0.0415, 0.2936, -0.708]], "total_site_moment_bohr_magnetons": 0.0, "start_made_by": "relaxation in the learned potential PET-OMat", "start_angstrom": {"symbols": ["Ag", "Ag", "Ag", "Ag", "Ag", "Ag", "Ag", "Ag", "Ag", "La", "Ag", "Ag", "Ag", "Ag", "Ag", "Ag", "Ag", "Ag", "Ag", "Ag", "Ag", "Ag", "Ag", "Ag", "Ag", "Ag", "Ag", "Ag", "Ag", "Ag", "Ag", "Ag", "Ag", "Ag", "Ag", "Ag", "Ag", "Ag", "Ag", "Ag", "Ag", "Ag", "Ag", "Ag", "Ag", "Ag", "Ag", "Ag", "Ag", "Ag", "Ag", "Ag", "Ag", "Ag", "Ag", "Ag", "Ag", "Ag", "Ag", "Ag", "Ag", "Ag", "Ag", "Ag", "Ag", "Ag", "Ag", "Ag", "Ag", "Ag", "Ag", "Ag", "Ag", "Ag", "Ag", "Ag", "Ag", "Ag", "Ag", "Ag", "Ag", "Ag", "Ag", "Ag", "Ag", "Ag", "Ag", "Ag"], "cell": [[8.2096, 0.0, 0.0], [0.0, 9.178612, 0.0], [-2.086607, -0.99435, 21.018016]], "positions": [[4.085765, 8.407976, 16.636803], [6.144748, 1.048097, 17.251591], [4.086715, 2.826616, 18.219453], [4.085445, 0.160337, 19.242426], [6.142978, 1.977452, 20.093155], [6.138843, -0.746128, 21.007031], [2.064871, 2.098921, 0.988139], [4.13223, 3.888485, 1.822379], [4.136926, 1.162716, 2.798052], [2.061807, 3.090475, 4.359982], [2.062122, 0.028123, 4.432786], [4.098666, 1.882941, 15.310944], [6.153502, 3.518224, 13.978766], [2.047886, 0.743914, 13.446719], [4.104439, 2.52194, 12.359757], [4.101111, -0.203151, 11.437811], [2.052666, 1.605586, 10.569624], [4.10401, 3.425822, 9.604185], [4.097127, 0.685836, 8.75108], [6.159519, 2.494379, 7.737096], [2.054229, -0.291242, 7.057716], [4.197406, 1.417778, 5.906075], [6.143364, 3.799537, 16.584593], [-0.016429, 5.638704, 17.216415], [6.137347, 7.435064, 18.253974], [6.157879, 4.729426, 19.174825], [-0.019778, 6.572982, 20.047969], [-0.020538, 3.800684, 21.016004], [4.076462, 6.659777, 0.852608], [6.169583, 8.503221, 1.724799], [6.167917, 5.82564, 2.512597], [4.133597, 7.584943, 3.654171], [4.386283, 4.987767, 4.370765], [6.142865, 6.475066, 15.32584], [-0.006736, 8.100359, 14.025438], [4.098077, 5.335606, 13.435304], [6.153836, 7.085784, 12.400425], [6.156631, 4.400489, 11.374286], [4.096572, 6.181871, 10.540726], [6.157463, 7.968452, 9.695706], [6.158842, 5.287121, 8.633637], [0.033292, 7.047296, 7.717261], [4.093085, 4.248082, 6.914336], [6.164495, 6.468575, 5.851592], [-0.017489, 8.403278, 16.62778], [2.031768, 1.04963, 17.248763], [-0.018124, 2.839784, 18.246101], [-0.018552, 0.161269, 19.227127], [2.027598, 1.977581, 20.093057], [2.030025, -0.745314, 21.007613], [6.170297, 2.093757, 0.970253], [-0.002712, 3.88942, 1.822143], [-0.009821, 1.162072, 2.796853], [6.167049, 2.852563, 3.997169], [6.16714, 0.052088, 4.445861], [-0.012118, 1.88577, 15.314265], [2.049922, 3.512032, 13.980459], [6.154288, 0.747559, 13.432636], [-0.003274, 2.522341, 12.360952], [0.002235, -0.202539, 11.435639], [6.157233, 1.606689, 10.554216], [0.002852, 3.426459, 9.605528], [0.011521, 0.687196, 8.75118], [2.055152, 2.454934, 7.709895], [6.160883, -0.28016, 7.127546], [-0.080701, 1.420866, 5.905812], [2.030299, 3.80132, 16.585285], [4.088711, 5.630587, 17.233795], [2.036134, 7.435296, 18.255032], [2.013852, 4.729805, 19.175435], [4.085529, 6.555444, 20.053595], [4.084313, 3.803211, 20.913262], [0.053965, 6.659605, 0.853048], [2.064977, 8.532473, 1.747771], [2.06406, 5.820254, 2.75195], [-0.007775, 7.585035, 3.654297], [-0.262266, 4.988144, 4.370826], [2.048166, 6.478776, 15.326877], [4.104636, 8.104207, 14.031669], [-4.2e-05, 5.334657, 13.437541], [2.051425, 7.094895, 12.399292], [2.052376, 4.398557, 11.376951], [0.007944, 6.18227, 10.542644], [2.0537, 7.975179, 9.666815], [2.054723, 5.264786, 8.62551], [4.077315, 7.047255, 7.714188], [0.015417, 4.248326, 6.915536], [2.058503, 6.252387, 5.702846]]}, "relaxed_by_dft_angstrom": {"symbols": ["Ag", "Ag", "Ag", "Ag", "Ag", "Ag", "Ag", "Ag", "Ag", "La", "Ag", "Ag", "Ag", "Ag", "Ag", "Ag", "Ag", "Ag", "Ag", "Ag", "Ag", "Ag", "Ag", "Ag", "Ag", "Ag", "Ag", "Ag", "Ag", "Ag", "Ag", "Ag", "Ag", "Ag", "Ag", "Ag", "Ag", "Ag", "Ag", "Ag", "Ag", "Ag", "Ag", "Ag", "Ag", "Ag", "Ag", "Ag", "Ag", "Ag", "Ag", "Ag", "Ag", "Ag", "Ag", "Ag", "Ag", "Ag", "Ag", "Ag", "Ag", "Ag", "Ag", "Ag", "Ag", "Ag", "Ag", "Ag", "Ag", "Ag", "Ag", "Ag", "Ag", "Ag", "Ag", "Ag", "Ag", "Ag", "Ag", "Ag", "Ag", "Ag", "Ag", "Ag", "Ag", "Ag", "Ag", "Ag"], "cell": [[8.2096, 0.0, 0.0], [0.0, 9.178612, 0.0], [-2.086607, -0.99435, 21.018016]], "positions": [[4.084287, 8.408254, 16.624045], [6.144663, 1.046736, 17.237698], [4.087719, 2.82634, 18.21061], [4.084683, 0.157738, 19.233814], [6.142726, 1.977337, 20.080887], [6.138279, -0.742224, 21.000958], [2.065659, 2.105452, 0.984949], [4.129643, 3.891934, 1.820147], [4.13978, 1.168345, 2.791531], [2.062798, 3.086272, 4.370462], [2.063291, 0.011099, 4.429493], [4.097821, 1.869499, 15.309205], [6.152897, 3.504828, 13.976964], [2.047726, 0.727175, 13.467981], [4.103756, 2.512133, 12.366002], [4.101425, -0.20112, 11.442216], [2.05253, 1.607747, 10.578713], [4.103771, 3.42827, 9.612503], [4.096594, 0.690116, 8.756352], [6.158439, 2.503137, 7.740446], [2.052825, -0.277156, 7.053761], [4.202667, 1.411157, 5.918808], [6.141198, 3.802255, 16.574424], [-0.017273, 5.637543, 17.204744], [6.135797, 7.437214, 18.24045], [6.156988, 4.730141, 19.169052], [-0.020512, 6.580263, 20.036816], [-0.02041, 3.804608, 21.010601], [4.075137, 6.661773, 0.847002], [6.170466, 8.504729, 1.723542], [6.168489, 5.825737, 2.503268], [4.14177, 7.591567, 3.652602], [4.393142, 5.000762, 4.369758], [6.139287, 6.458783, 15.320565], [-0.006844, 8.081334, 14.025705], [4.098493, 5.319083, 13.446775], [6.154896, 7.075151, 12.404299], [6.157253, 4.397492, 11.371943], [4.098264, 6.184005, 10.551789], [6.15692, 7.969423, 9.7044], [6.158505, 5.292018, 8.636046], [0.039531, 7.055847, 7.723379], [4.097919, 4.256854, 6.910738], [6.164168, 6.462331, 5.871986], [-0.016184, 8.406124, 16.617512], [2.030277, 1.047984, 17.239943], [-0.020121, 2.847914, 18.237594], [-0.018911, 0.16554, 19.220421], [2.027804, 1.978149, 20.080021], [2.030238, -0.743198, 21.002289], [6.170287, 2.097854, 0.964885], [0.000509, 3.89256, 1.820017], [-0.012672, 1.168636, 2.792892], [6.166837, 2.86054, 4.007012], [6.167955, 0.055193, 4.450299], [-0.012298, 1.881959, 15.315634], [2.050969, 3.497538, 13.982927], [6.156182, 0.730809, 13.451438], [-0.002961, 2.513053, 12.365598], [0.000991, -0.201959, 11.441229], [6.156428, 1.606027, 10.560994], [0.003118, 3.42921, 9.613953], [0.011325, 0.692574, 8.758105], [2.05462, 2.470958, 7.7194], [6.162808, -0.278777, 7.130988], [-0.087035, 1.420816, 5.919056], [2.032732, 3.800849, 16.580665], [4.088317, 5.62946, 17.231994], [2.036309, 7.435533, 18.242199], [2.015199, 4.730874, 19.172346], [4.086169, 6.557441, 20.048003], [4.085532, 3.802222, 20.909519], [0.054519, 6.660696, 0.84543], [2.063628, 8.532265, 1.741922], [2.063278, 5.830723, 2.753277], [-0.013599, 7.590221, 3.65428], [-0.270072, 5.000121, 4.370848], [2.050529, 6.460067, 15.320487], [4.105597, 8.086806, 14.029579], [0.001541, 5.31719, 13.448459], [2.050423, 7.090132, 12.401837], [2.050772, 4.398542, 11.379619], [0.006018, 6.184723, 10.549553], [2.053369, 7.979319, 9.672647], [2.055316, 5.267549, 8.629559], [4.071669, 7.057954, 7.723961], [0.012607, 4.257132, 6.912534], [2.06107, 6.269984, 5.711495]]}}, {"cell": "Σ5(210) tilt boundary with one La", "site": "in place of one Ag, 0.0 Å from site 3, 12 neighbours at 3.13–3.20 Å and the next at 3.97", "energy_from_the_grain_eV": -1.054, "k_mesh": [4, 4, 2], "energy_eV": -667802.9029655778, "stress_GPa": [[0.3086, 0.0164, -0.0482], [0.0164, 0.3263, -0.0364], [-0.0482, -0.0364, -1.4202]], "total_site_moment_bohr_magnetons": 0.0, "start_made_by": "relaxation in the learned potential PET-OMat", "start_angstrom": {"symbols": ["Ag", "Ag", "Ag", "Ag", "Ag", "Ag", "Ag", "Ag", "Ag", "Ag", "Ag", "Ag", "Ag", "Ag", "Ag", "Ag", "Ag", "Ag", "Ag", "Ag", "Ag", "Ag", "Ag", "Ag", "Ag", "Ag", "Ag", "Ag", "Ag", "Ag", "Ag", "Ag", "Ag", "Ag", "Ag", "Ag", "Ag", "Ag", "Ag", "Ag", "Ag", "Ag", "Ag", "Ag", "Ag", "Ag", "Ag", "Ag", "Ag", "Ag", "Ag", "Ag", "Ag", "Ag", "Ag", "La", "Ag", "Ag", "Ag", "Ag", "Ag", "Ag", "Ag", "Ag", "Ag", "Ag", "Ag", "Ag", "Ag", "Ag", "Ag", "Ag", "Ag", "Ag", "Ag", "Ag", "Ag", "Ag", "Ag", "Ag", "Ag", "Ag", "Ag", "Ag", "Ag", "Ag", "Ag", "Ag"], "cell": [[8.2096, 0.0, 0.0], [0.0, 9.178612, 0.0], [-2.086607, -0.99435, 21.018016]], "positions": [[4.089313, 8.280096, 16.63362], [6.085273, 0.88418, 17.432993], [4.088902, 2.68296, 18.39491], [4.087529, -0.068341, 19.324946], [6.143993, 1.793483, 20.177427], [6.155356, -0.974137, 21.063456], [2.068529, 1.862396, 0.983965], [4.119461, 3.681308, 1.848135], [4.116993, 0.975009, 2.793621], [2.065805, 2.763041, 3.831442], [2.064241, 0.000159, 4.416935], [4.098665, 1.819416, 15.317762], [6.015493, 3.70799, 13.989164], [2.099467, 0.905891, 13.203807], [4.099913, 2.698026, 12.260976], [4.100738, -0.02994, 11.308944], [2.044915, 1.829378, 10.432663], [4.102495, 3.641516, 9.601048], [4.104186, 0.950247, 8.629564], [6.161386, 2.730839, 7.595842], [2.055743, -0.043717, 7.027274], [4.111061, 1.762815, 5.718819], [6.003963, 3.690191, 16.663033], [-0.015209, 5.391942, 17.212034], [6.150332, 7.265739, 18.298169], [6.143097, 4.571116, 19.275949], [-0.017488, 6.375454, 20.106766], [-0.01767, 3.64569, 21.110815], [4.117533, 6.460045, 0.985114], [6.172097, 8.268627, 1.824611], [6.168291, 5.577878, 2.80278], [4.1175, 7.354152, 3.835065], [4.121199, 4.589057, 4.425498], [6.127604, 6.444852, 15.317504], [-0.005271, 8.187124, 13.984568], [4.097386, 5.593616, 13.312442], [6.160565, 7.285443, 12.345666], [6.156416, 4.601262, 11.377796], [4.10266, 6.401206, 10.484415], [6.180046, 8.212013, 9.615481], [6.164164, 5.53259, 8.653479], [-0.000679, 7.316717, 7.62156], [4.102873, 4.561412, 7.030519], [6.159079, 6.360139, 5.730002], [-0.015144, 8.166135, 16.650833], [2.093877, 0.883898, 17.432684], [-0.015958, 2.728045, 18.377684], [-0.016287, -0.019494, 19.250677], [2.031087, 1.794516, 20.178834], [2.018192, -0.973842, 21.064038], [6.171853, 1.863751, 0.995397], [0.015132, 3.679452, 1.841555], [0.01502, 0.976677, 2.792382], [6.167735, 2.759668, 3.830987], [6.171299, -0.002987, 4.414381], [-0.012706, 1.901101, 15.326764], [2.181262, 3.705162, 13.991505], [6.09887, 0.906001, 13.199649], [-0.004048, 2.747685, 12.276572], [-0.003303, 0.018987, 11.38957], [6.159606, 1.829931, 10.432164], [-0.001257, 3.647381, 9.576572], [-0.001227, 0.939437, 8.637513], [2.048937, 2.729778, 7.595832], [6.152473, -0.043207, 7.025727], [0.005607, 1.76047, 5.717943], [2.175252, 3.689182, 16.6644], [4.089307, 5.577945, 17.328371], [2.027661, 7.265769, 18.298465], [2.032061, 4.571063, 19.275665], [4.087654, 6.364911, 20.135943], [4.085875, 3.635383, 21.08976], [0.017818, 6.458841, 0.98626], [2.066973, 8.264418, 1.830632], [2.068747, 5.580486, 2.8177], [0.011426, 7.353221, 3.832688], [0.009625, 4.587677, 4.40954], [2.061418, 6.444876, 15.317838], [4.101242, 8.301817, 13.997851], [-0.005877, 5.410793, 13.436941], [2.040565, 7.286338, 12.345835], [2.046861, 4.601393, 11.378768], [-0.002918, 6.402505, 10.52434], [2.024987, 8.211685, 9.615791], [2.043458, 5.533347, 8.654511], [4.105655, 7.314844, 7.645447], [-0.000294, 4.56593, 7.008655], [2.061774, 6.361443, 5.734612]]}, "relaxed_by_dft_angstrom": {"symbols": ["Ag", "Ag", "Ag", "Ag", "Ag", "Ag", "Ag", "Ag", "Ag", "Ag", "Ag", "Ag", "Ag", "Ag", "Ag", "Ag", "Ag", "Ag", "Ag", "Ag", "Ag", "Ag", "Ag", "Ag", "Ag", "Ag", "Ag", "Ag", "Ag", "Ag", "Ag", "Ag", "Ag", "Ag", "Ag", "Ag", "Ag", "Ag", "Ag", "Ag", "Ag", "Ag", "Ag", "Ag", "Ag", "Ag", "Ag", "Ag", "Ag", "Ag", "Ag", "Ag", "Ag", "Ag", "Ag", "La", "Ag", "Ag", "Ag", "Ag", "Ag", "Ag", "Ag", "Ag", "Ag", "Ag", "Ag", "Ag", "Ag", "Ag", "Ag", "Ag", "Ag", "Ag", "Ag", "Ag", "Ag", "Ag", "Ag", "Ag", "Ag", "Ag", "Ag", "Ag", "Ag", "Ag", "Ag", "Ag"], "cell": [[8.2096, 0.0, 0.0], [0.0, 9.178612, 0.0], [-2.086607, -0.99435, 21.018016]], "positions": [[4.089313, 8.280096, 16.63362], [6.085273, 0.88418, 17.432993], [4.088902, 2.68296, 18.39491], [4.087529, -0.068341, 19.324946], [6.143993, 1.793483, 20.177427], [6.155356, -0.974137, 21.063456], [2.068529, 1.862396, 0.983965], [4.119461, 3.681308, 1.848135], [4.116993, 0.975009, 2.793621], [2.065805, 2.763041, 3.831442], [2.064241, 0.000159, 4.416935], [4.098665, 1.819416, 15.317762], [6.015493, 3.70799, 13.989164], [2.099467, 0.905891, 13.203807], [4.099913, 2.698026, 12.260976], [4.100738, -0.02994, 11.308944], [2.044915, 1.829378, 10.432663], [4.102495, 3.641516, 9.601048], [4.104186, 0.950247, 8.629564], [6.161386, 2.730839, 7.595842], [2.055743, -0.043717, 7.027274], [4.111061, 1.762815, 5.718819], [6.003963, 3.690191, 16.663033], [-0.015209, 5.391942, 17.212034], [6.150332, 7.265739, 18.298169], [6.143097, 4.571116, 19.275949], [-0.017488, 6.375454, 20.106766], [-0.01767, 3.64569, 21.110815], [4.117533, 6.460045, 0.985114], [6.172097, 8.268627, 1.824611], [6.168291, 5.577878, 2.80278], [4.1175, 7.354152, 3.835065], [4.121199, 4.589057, 4.425498], [6.127604, 6.444852, 15.317504], [-0.005271, 8.187124, 13.984568], [4.097386, 5.593616, 13.312442], [6.160565, 7.285443, 12.345666], [6.156416, 4.601262, 11.377796], [4.10266, 6.401206, 10.484415], [6.180046, 8.212013, 9.615481], [6.164164, 5.53259, 8.653479], [-0.000679, 7.316717, 7.62156], [4.102873, 4.561412, 7.030519], [6.159079, 6.360139, 5.730002], [-0.015144, 8.166135, 16.650833], [2.093877, 0.883898, 17.432684], [-0.015958, 2.728045, 18.377684], [-0.016287, -0.019494, 19.250677], [2.031087, 1.794516, 20.178834], [2.018192, -0.973842, 21.064038], [6.171853, 1.863751, 0.995397], [0.015132, 3.679452, 1.841555], [0.01502, 0.976677, 2.792382], [6.167735, 2.759668, 3.830987], [6.171299, -0.002987, 4.414381], [-0.012706, 1.901101, 15.326764], [2.181262, 3.705162, 13.991505], [6.09887, 0.906001, 13.199649], [-0.004048, 2.747685, 12.276572], [-0.003303, 0.018987, 11.38957], [6.159606, 1.829931, 10.432164], [-0.001257, 3.647381, 9.576572], [-0.001227, 0.939437, 8.637513], [2.048937, 2.729778, 7.595832], [6.152473, -0.043207, 7.025727], [0.005607, 1.76047, 5.717943], [2.175252, 3.689182, 16.6644], [4.089307, 5.577945, 17.328371], [2.027661, 7.265769, 18.298465], [2.032061, 4.571063, 19.275665], [4.087654, 6.364911, 20.135943], [4.085875, 3.635383, 21.08976], [0.017818, 6.458841, 0.98626], [2.066973, 8.264418, 1.830632], [2.068747, 5.580486, 2.8177], [0.011426, 7.353221, 3.832688], [0.009625, 4.587677, 4.40954], [2.061418, 6.444876, 15.317838], [4.101242, 8.301817, 13.997851], [-0.005877, 5.410793, 13.436941], [2.040565, 7.286338, 12.345835], [2.046861, 4.601393, 11.378768], [-0.002918, 6.402505, 10.52434], [2.024987, 8.211685, 9.615791], [2.043458, 5.533347, 8.654511], [4.105655, 7.314844, 7.645447], [-0.000294, 4.56593, 7.008655], [2.061774, 6.361443, 5.734612]]}}, {"cell": "Σ5(210) tilt boundary with one La", "site": "interstitial, 15 neighbours at 3.02–3.44 Å and the next at 4.11", "energy_from_the_grain_eV": -0.991, "k_mesh": [4, 4, 2], "energy_eV": -675406.7127873644, "stress_GPa": [[-0.683, 0.0001, -0.0591], [0.0001, -1.2537, -0.26], [-0.0591, -0.26, -1.8878]], "total_site_moment_bohr_magnetons": 0.0, "start_made_by": "relaxation in the learned potential PET-OMat", "start_angstrom": {"symbols": ["Ag", "Ag", "Ag", "Ag", "Ag", "Ag", "Ag", "Ag", "Ag", "Ag", "Ag", "Ag", "Ag", "Ag", "Ag", "Ag", "Ag", "Ag", "Ag", "Ag", "Ag", "Ag", "Ag", "Ag", "Ag", "Ag", "Ag", "Ag", "Ag", "Ag", "Ag", "Ag", "Ag", "Ag", "Ag", "Ag", "Ag", "Ag", "Ag", "Ag", "Ag", "Ag", "Ag", "Ag", "Ag", "Ag", "Ag", "Ag", "Ag", "Ag", "Ag", "Ag", "Ag", "Ag", "Ag", "Ag", "Ag", "Ag", "Ag", "Ag", "Ag", "Ag", "Ag", "Ag", "Ag", "Ag", "Ag", "Ag", "Ag", "Ag", "Ag", "Ag", "Ag", "Ag", "Ag", "Ag", "Ag", "Ag", "Ag", "Ag", "Ag", "Ag", "Ag", "Ag", "Ag", "Ag", "Ag", "Ag", "La"], "cell": [[8.2096, 0.0, 0.0], [0.0, 9.178612, 0.0], [-2.086607, -0.99435, 21.018016]], "positions": [[4.084458, 8.495418, 16.602248], [6.144133, 1.066397, 17.395477], [4.076084, 2.898946, 18.436299], [4.09172, 0.144062, 19.272673], [6.132361, 1.970633, 20.169482], [6.133786, -0.791227, 21.068589], [2.067516, 2.010374, 0.912301], [4.167445, 3.864371, 1.865245], [4.149851, 1.126793, 2.816221], [2.067254, 2.879383, 3.519435], [2.066444, 0.206367, 4.504815], [4.163679, 2.155611, 15.61663], [6.153475, 3.50125, 14.184793], [2.05039, 1.402696, 10.817549], [4.134727, 2.355271, 12.554437], [4.117816, -0.370192, 11.577586], [2.053002, 2.312308, 8.154538], [4.13936, 3.285615, 9.766379], [4.116017, 0.551626, 8.869668], [6.158307, 2.278675, 7.959101], [2.05485, -0.249932, 7.128471], [4.117012, 1.661724, 5.905686], [6.152227, 3.834041, 16.848267], [0.018042, 5.697493, 17.402056], [6.143172, 7.460783, 18.306524], [6.152082, 4.791766, 19.389108], [-0.007041, 6.585136, 20.193727], [-0.010665, 3.8199, 21.152122], [4.118867, 6.657807, 1.055193], [6.172157, 8.453973, 1.882444], [6.170365, 5.746265, 2.847617], [4.130713, 7.548385, 3.883047], [4.142071, 4.76881, 4.482138], [6.155008, 6.230631, 15.536502], [-0.278055, 7.703287, 14.074854], [4.105531, 5.117522, 13.359686], [6.150956, 6.8539, 12.226253], [6.155626, 4.199787, 11.497333], [4.010491, 6.068974, 10.551776], [6.156701, 7.93824, 9.679409], [6.160845, 5.304325, 8.937078], [0.024595, 7.019859, 7.72166], [4.4709, 4.275, 7.123328], [6.165399, 6.345881, 5.760133], [-0.004292, 8.491259, 16.591144], [2.041083, 1.107702, 17.397383], [0.002641, 2.890947, 18.45394], [-0.013852, 0.133437, 19.249536], [2.048844, 1.972269, 20.196971], [2.044855, -0.789174, 21.066471], [6.177377, 2.036982, 1.003401], [-0.026205, 3.862971, 1.850267], [-0.013739, 1.126021, 2.816642], [6.173049, 2.91345, 3.927837], [6.171066, 0.175238, 4.508115], [-0.075786, 2.147845, 15.621396], [2.048092, 3.495582, 14.125612], [6.152186, 0.681947, 13.855492], [-0.036354, 2.354308, 12.553996], [-0.016692, -0.370056, 11.572544], [6.156, 1.428643, 10.767569], [-0.036066, 3.286953, 9.763445], [-0.010835, 0.551206, 8.866133], [2.057173, 3.797523, 5.988056], [6.155549, -0.334494, 7.088546], [0.005306, 1.656221, 5.910297], [2.033092, 3.855286, 16.747659], [4.063836, 5.691525, 17.390198], [2.041524, 7.483388, 18.28978], [2.031259, 4.784549, 19.347481], [4.083256, 6.581095, 20.176672], [4.08541, 3.84178, 21.121264], [0.020986, 6.663026, 1.064853], [2.071202, 8.469492, 1.895635], [2.069693, 5.746243, 2.844534], [0.002004, 7.549689, 3.883116], [-0.011136, 4.771878, 4.470781], [2.041853, 6.454571, 15.393359], [4.373637, 7.703752, 14.085828], [-0.008114, 5.116606, 13.359407], [2.050978, 6.892332, 12.473399], [2.050001, 4.179972, 11.428712], [0.091733, 6.071277, 10.5552], [2.052162, 7.896449, 9.718128], [2.050788, 5.157225, 8.604255], [4.084449, 7.019159, 7.725113], [-0.365776, 4.273562, 7.111927], [2.063035, 6.561279, 5.671799], [2.047589, 0.42898, 14.104937]]}, "relaxed_by_dft_angstrom": {"symbols": ["Ag", "Ag", "Ag", "Ag", "Ag", "Ag", "Ag", "Ag", "Ag", "Ag", "Ag", "Ag", "Ag", "Ag", "Ag", "Ag", "Ag", "Ag", "Ag", "Ag", "Ag", "Ag", "Ag", "Ag", "Ag", "Ag", "Ag", "Ag", "Ag", "Ag", "Ag", "Ag", "Ag", "Ag", "Ag", "Ag", "Ag", "Ag", "Ag", "Ag", "Ag", "Ag", "Ag", "Ag", "Ag", "Ag", "Ag", "Ag", "Ag", "Ag", "Ag", "Ag", "Ag", "Ag", "Ag", "Ag", "Ag", "Ag", "Ag", "Ag", "Ag", "Ag", "Ag", "Ag", "Ag", "Ag", "Ag", "Ag", "Ag", "Ag", "Ag", "Ag", "Ag", "Ag", "Ag", "Ag", "Ag", "Ag", "Ag", "Ag", "Ag", "Ag", "Ag", "Ag", "Ag", "Ag", "Ag", "Ag", "La"], "cell": [[8.2096, 0.0, 0.0], [0.0, 9.178612, 0.0], [-2.086607, -0.99435, 21.018016]], "positions": [[4.080336, 8.485034, 16.60154], [6.143129, 1.05489, 17.390702], [4.073703, 2.892454, 18.441587], [4.093742, 0.142073, 19.279028], [6.133564, 1.969492, 20.172565], [6.133518, -0.792276, 21.07015], [2.066742, 2.007566, 0.918487], [4.169843, 3.863374, 1.874842], [4.151577, 1.129927, 2.81671], [2.069594, 2.887304, 3.523491], [2.065102, 0.223848, 4.504366], [4.16804, 2.159439, 15.622149], [6.154545, 3.508252, 14.188521], [2.051386, 1.397993, 10.810556], [4.137716, 2.349051, 12.554473], [4.11769, -0.372443, 11.575583], [2.051991, 2.311892, 8.142826], [4.13839, 3.282343, 9.763904], [4.112966, 0.550096, 8.856939], [6.159618, 2.279461, 7.960369], [2.056439, -0.246577, 7.116126], [4.12786, 1.673341, 5.893676], [6.149399, 3.829869, 16.85186], [0.023376, 5.688432, 17.405113], [6.142421, 7.456589, 18.305867], [6.150808, 4.788084, 19.393156], [-0.006972, 6.579764, 20.195035], [-0.011415, 3.814772, 21.157529], [4.117009, 6.654112, 1.05921], [6.173875, 8.450467, 1.884239], [6.171407, 5.755371, 2.850335], [4.128007, 7.564175, 3.889777], [4.142675, 4.785186, 4.483045], [6.154807, 6.230258, 15.557013], [-0.297693, 7.694627, 14.072851], [4.108896, 5.119331, 13.367325], [6.150417, 6.847424, 12.206932], [6.154032, 4.193431, 11.496416], [4.004688, 6.067212, 10.54298], [6.156564, 7.939545, 9.673888], [6.16013, 5.306376, 8.938324], [0.027323, 7.021415, 7.702571], [4.485987, 4.272793, 7.11262], [6.165897, 6.362851, 5.758059], [-0.004052, 8.479371, 16.586856], [2.039199, 1.095718, 17.402256], [0.003429, 2.886829, 18.454521], [-0.016645, 0.129991, 19.253708], [2.047142, 1.965694, 20.204899], [2.044766, -0.792898, 21.072461], [6.177953, 2.03579, 1.011706], [-0.026947, 3.861578, 1.858808], [-0.014789, 1.132556, 2.819762], [6.170509, 2.92262, 3.948417], [6.172878, 0.179104, 4.507984], [-0.080342, 2.155083, 15.626823], [2.048157, 3.510907, 14.127214], [6.157014, 0.686306, 13.869283], [-0.037437, 2.349694, 12.552486], [-0.016637, -0.371199, 11.569985], [6.156416, 1.424389, 10.759528], [-0.035784, 3.284523, 9.761336], [-0.008884, 0.547987, 8.852196], [2.057344, 3.812548, 5.988217], [6.152755, -0.331973, 7.08274], [-0.003564, 1.672019, 5.901141], [2.036662, 3.847491, 16.745107], [4.058205, 5.68634, 17.396977], [2.038951, 7.481658, 18.296423], [2.031129, 4.775468, 19.352052], [4.08183, 6.577066, 20.18103], [4.08583, 3.838358, 21.128764], [0.022814, 6.662544, 1.066456], [2.069725, 8.470086, 1.895469], [2.068468, 5.751792, 2.84731], [0.005413, 7.561582, 3.893706], [-0.01332, 4.782274, 4.47169], [2.043807, 6.436658, 15.390942], [4.396737, 7.7014, 14.086313], [-0.008654, 5.115857, 13.360311], [2.051052, 6.888517, 12.469437], [2.051149, 4.179811, 11.42782], [0.097647, 6.069833, 10.543566], [2.052013, 7.89644, 9.712106], [2.050172, 5.153445, 8.597462], [4.080984, 7.018735, 7.710458], [-0.378887, 4.275525, 7.104998], [2.064699, 6.57486, 5.665684], [2.044499, 0.426836, 14.107567]]}}, {"cell": "clean Σ9(221) tilt boundary", "dft_version": "0.2.0", "k_mesh": [4, 4, 2], "energy_eV": -729973.9654584253, "stress_GPa": [[0.9094, 0.0, -0.0], [0.0, -0.1898, 0.0012], [-0.0, 0.0012, -0.1653]], "total_site_moment_bohr_magnetons": 0.0, "start_made_by": "relaxation in the learned potential PET-OMat", "start_angstrom": {"symbols": ["Ag", "Ag", "Ag", "Ag", "Ag", "Ag", "Ag", "Ag", "Ag", "Ag", "Ag", "Ag", "Ag", "Ag", "Ag", "Ag", "Ag", "Ag", "Ag", "Ag", "Ag", "Ag", "Ag", "Ag", "Ag", "Ag", "Ag", "Ag", "Ag", "Ag", "Ag", "Ag", "Ag", "Ag", "Ag", "Ag", "Ag", "Ag", "Ag", "Ag", "Ag", "Ag", "Ag", "Ag", "Ag", "Ag", "Ag", "Ag", "Ag", "Ag", "Ag", "Ag", "Ag", "Ag", "Ag", "Ag", "Ag", "Ag", "Ag", "Ag", "Ag", "Ag", "Ag", "Ag", "Ag", "Ag", "Ag", "Ag", "Ag", "Ag", "Ag", "Ag", "Ag", "Ag", "Ag", "Ag", "Ag", "Ag", "Ag", "Ag", "Ag", "Ag", "Ag", "Ag", "Ag", "Ag", "Ag", "Ag", "Ag", "Ag", "Ag", "Ag", "Ag", "Ag", "Ag", "Ag"], "cell": [[8.707596, 0.0, -0.0], [-0.0, 8.707596, -0.0], [0.0, -0.87076, 22.539511]], "positions": [[0.721107, 5.164327, 16.982692], [2.172373, 0.85327, 18.207372], [0.721107, 3.188183, 18.85959], [2.172373, 5.669962, 19.395938], [0.721107, -0.659623, 20.12996], [2.172373, 1.745143, 20.911504], [0.721107, 4.210205, 21.51801], [2.172373, 6.636723, 22.15543], [0.721107, 1.18628, 0.41057], [2.172373, 3.612797, 1.04799], [0.721107, 6.07786, 1.654497], [2.172373, 8.482626, 2.43604], [0.721107, 2.153041, 3.170062], [2.172373, 4.634819, 3.706411], [0.721107, 6.969732, 4.358628], [2.172373, 2.658675, 5.583309], [2.172373, 7.520952, 16.382705], [0.721107, 1.277627, 15.784224], [2.172373, 3.648886, 15.05628], [0.721107, 6.07953, 14.312937], [2.172373, -0.187838, 13.683051], [0.721107, 2.218915, 13.018023], [2.172373, 4.634779, 12.289835], [0.721107, 7.057175, 11.613167], [2.172373, 0.765828, 10.952833], [0.721107, 3.188224, 10.276165], [2.172373, 5.604088, 9.547977], [0.721107, 8.010841, 8.882949], [2.172373, 1.743473, 8.253064], [0.721107, 4.174116, 7.50972], [2.172373, 6.545376, 6.781776], [0.721107, 0.302051, 6.183296], [3.623639, 5.164327, 16.982692], [5.074905, 0.85327, 18.207372], [3.623639, 3.188183, 18.85959], [5.074905, 5.669962, 19.395938], [3.623639, -0.659623, 20.12996], [5.074905, 1.745143, 20.911504], [3.623639, 4.210205, 21.51801], [5.074905, 6.636723, 22.15543], [3.623639, 1.18628, 0.41057], [5.074905, 3.612797, 1.04799], [3.623639, 6.07786, 1.654497], [5.074905, 8.482626, 2.43604], [3.623639, 2.153041, 3.170062], [5.074905, 4.634819, 3.706411], [3.623639, 6.969732, 4.358628], [5.074905, 2.658675, 5.583309], [5.074905, 7.520952, 16.382705], [3.623639, 1.277627, 15.784224], [5.074905, 3.648886, 15.05628], [3.623639, 6.07953, 14.312937], [5.074905, -0.187838, 13.683051], [3.623639, 2.218915, 13.018023], [5.074905, 4.634779, 12.289835], [3.623639, 7.057175, 11.613167], [5.074905, 0.765828, 10.952833], [3.623639, 3.188224, 10.276165], [5.074905, 5.604088, 9.547977], [3.623639, 8.010841, 8.882949], [5.074905, 1.743473, 8.253064], [3.623639, 4.174116, 7.50972], [5.074905, 6.545376, 6.781776], [3.623639, 0.302051, 6.183296], [6.526171, 5.164327, 16.982692], [7.977437, 0.85327, 18.207372], [6.526171, 3.188183, 18.85959], [7.977437, 5.669962, 19.395938], [6.526171, -0.659623, 20.12996], [7.977437, 1.745143, 20.911504], [6.526171, 4.210205, 21.51801], [7.977437, 6.636723, 22.15543], [6.526171, 1.18628, 0.41057], [7.977437, 3.612797, 1.04799], [6.526171, 6.07786, 1.654497], [7.977437, 8.482626, 2.43604], [6.526171, 2.153041, 3.170062], [7.977437, 4.634819, 3.706411], [6.526171, 6.969732, 4.358628], [7.977437, 2.658675, 5.583309], [7.977437, 7.520952, 16.382705], [6.526171, 1.277627, 15.784224], [7.977437, 3.648886, 15.05628], [6.526171, 6.07953, 14.312937], [7.977437, -0.187838, 13.683051], [6.526171, 2.218915, 13.018023], [7.977437, 4.634779, 12.289835], [6.526171, 7.057175, 11.613167], [7.977437, 0.765828, 10.952833], [6.526171, 3.188224, 10.276165], [7.977437, 5.604088, 9.547977], [6.526171, 8.010841, 8.882949], [7.977437, 1.743473, 8.253064], [6.526171, 4.174116, 7.50972], [7.977437, 6.545376, 6.781776], [6.526171, 0.302051, 6.183296]]}, "relaxed_by_dft_angstrom": {"symbols": ["Ag", "Ag", "Ag", "Ag", "Ag", "Ag", "Ag", "Ag", "Ag", "Ag", "Ag", "Ag", "Ag", "Ag", "Ag", "Ag", "Ag", "Ag", "Ag", "Ag", "Ag", "Ag", "Ag", "Ag", "Ag", "Ag", "Ag", "Ag", "Ag", "Ag", "Ag", "Ag", "Ag", "Ag", "Ag", "Ag", "Ag", "Ag", "Ag", "Ag", "Ag", "Ag", "Ag", "Ag", "Ag", "Ag", "Ag", "Ag", "Ag", "Ag", "Ag", "Ag", "Ag", "Ag", "Ag", "Ag", "Ag", "Ag", "Ag", "Ag", "Ag", "Ag", "Ag", "Ag", "Ag", "Ag", "Ag", "Ag", "Ag", "Ag", "Ag", "Ag", "Ag", "Ag", "Ag", "Ag", "Ag", "Ag", "Ag", "Ag", "Ag", "Ag", "Ag", "Ag", "Ag", "Ag", "Ag", "Ag", "Ag", "Ag", "Ag", "Ag", "Ag", "Ag", "Ag", "Ag"], "cell": [[8.707596, 0.0, 0.0], [0.0, 8.707596, 0.0], [0.0, -0.87076, 22.539511]], "positions": [[0.721107, 5.164327, 16.982692], [2.172373, 0.85327, 18.207372], [0.721107, 3.188183, 18.85959], [2.172373, 5.669962, 19.395938], [0.721107, -0.659623, 20.12996], [2.172373, 1.745143, 20.911504], [0.721107, 4.210205, 21.51801], [2.172373, 6.636723, 22.15543], [0.721107, 1.18628, 0.41057], [2.172373, 3.612797, 1.04799], [0.721107, 6.07786, 1.654497], [2.172373, 8.482626, 2.43604], [0.721107, 2.153041, 3.170062], [2.172373, 4.634819, 3.706411], [0.721107, 6.969732, 4.358628], [2.172373, 2.658675, 5.583309], [2.172373, 7.520952, 16.382705], [0.721107, 1.277627, 15.784224], [2.172373, 3.648886, 15.05628], [0.721107, 6.07953, 14.312937], [2.172373, -0.187838, 13.683051], [0.721107, 2.218915, 13.018023], [2.172373, 4.634779, 12.289835], [0.721107, 7.057175, 11.613167], [2.172373, 0.765828, 10.952833], [0.721107, 3.188224, 10.276165], [2.172373, 5.604088, 9.547977], [0.721107, 8.010841, 8.882949], [2.172373, 1.743473, 8.253064], [0.721107, 4.174116, 7.50972], [2.172373, 6.545376, 6.781776], [0.721107, 0.302051, 6.183296], [3.623639, 5.164327, 16.982692], [5.074905, 0.85327, 18.207372], [3.623639, 3.188183, 18.85959], [5.074905, 5.669962, 19.395938], [3.623639, -0.659623, 20.12996], [5.074905, 1.745143, 20.911504], [3.623639, 4.210205, 21.51801], [5.074905, 6.636723, 22.15543], [3.623639, 1.18628, 0.41057], [5.074905, 3.612797, 1.04799], [3.623639, 6.07786, 1.654497], [5.074905, 8.482626, 2.43604], [3.623639, 2.153041, 3.170062], [5.074905, 4.634819, 3.706411], [3.623639, 6.969732, 4.358628], [5.074905, 2.658675, 5.583309], [5.074905, 7.520952, 16.382705], [3.623639, 1.277627, 15.784224], [5.074905, 3.648886, 15.05628], [3.623639, 6.07953, 14.312937], [5.074905, -0.187838, 13.683051], [3.623639, 2.218915, 13.018023], [5.074905, 4.634779, 12.289835], [3.623639, 7.057175, 11.613167], [5.074905, 0.765828, 10.952833], [3.623639, 3.188224, 10.276165], [5.074905, 5.604088, 9.547977], [3.623639, 8.010841, 8.882949], [5.074905, 1.743473, 8.253064], [3.623639, 4.174116, 7.50972], [5.074905, 6.545376, 6.781776], [3.623639, 0.302051, 6.183296], [6.526171, 5.164327, 16.982692], [7.977437, 0.85327, 18.207372], [6.526171, 3.188183, 18.85959], [7.977437, 5.669962, 19.395938], [6.526171, -0.659623, 20.12996], [7.977437, 1.745143, 20.911504], [6.526171, 4.210205, 21.51801], [7.977437, 6.636723, 22.15543], [6.526171, 1.18628, 0.41057], [7.977437, 3.612797, 1.04799], [6.526171, 6.07786, 1.654497], [7.977437, 8.482626, 2.43604], [6.526171, 2.153041, 3.170062], [7.977437, 4.634819, 3.706411], [6.526171, 6.969732, 4.358628], [7.977437, 2.658675, 5.583309], [7.977437, 7.520952, 16.382705], [6.526171, 1.277627, 15.784224], [7.977437, 3.648886, 15.05628], [6.526171, 6.07953, 14.312937], [7.977437, -0.187838, 13.683051], [6.526171, 2.218915, 13.018023], [7.977437, 4.634779, 12.289835], [6.526171, 7.057175, 11.613167], [7.977437, 0.765828, 10.952833], [6.526171, 3.188224, 10.276165], [7.977437, 5.604088, 9.547977], [6.526171, 8.010841, 8.882949], [7.977437, 1.743473, 8.253064], [6.526171, 4.174116, 7.50972], [7.977437, 6.545376, 6.781776], [6.526171, 0.302051, 6.183296]]}}, {"cell": "Σ9(221) tilt boundary with one La", "site": "in place of one Ag, 0.6 Å from site 3, with like sites only 2.90 Å apart, 17 neighbours at 2.90–4.01 Å and the next at 4.37", "energy_from_the_grain_eV": -0.699, "k_mesh": [4, 4, 2], "energy_eV": -728635.3116971939, "stress_GPa": [[0.0875, -0.0, -0.0], [-0.0, -1.0603, -0.1921], [-0.0, -0.1921, -1.1101]], "total_site_moment_bohr_magnetons": 0.0, "start_made_by": "relaxation in the learned potential PET-OMat", "start_angstrom": {"symbols": ["Ag", "Ag", "Ag", "Ag", "Ag", "Ag", "Ag", "Ag", "Ag", "Ag", "Ag", "Ag", "Ag", "Ag", "Ag", "Ag", "Ag", "Ag", "Ag", "Ag", "Ag", "Ag", "Ag", "Ag", "Ag", "Ag", "Ag", "Ag", "Ag", "Ag", "Ag", "Ag", "Ag", "Ag", "Ag", "Ag", "Ag", "Ag", "Ag", "Ag", "Ag", "Ag", "Ag", "Ag", "Ag", "Ag", "Ag", "Ag", "Ag", "Ag", "Ag", "Ag", "Ag", "Ag", "Ag", "Ag", "Ag", "Ag", "Ag", "Ag", "Ag", "Ag", "Ag", "La", "Ag", "Ag", "Ag", "Ag", "Ag", "Ag", "Ag", "Ag", "Ag", "Ag", "Ag", "Ag", "Ag", "Ag", "Ag", "Ag", "Ag", "Ag", "Ag", "Ag", "Ag", "Ag", "Ag", "Ag", "Ag", "Ag", "Ag", "Ag", "Ag", "Ag", "Ag", "Ag"], "cell": [[8.707596, 0.0, 0.0], [0.0, 8.707596, 0.0], [0.0, -0.87076, 22.539511]], "positions": [[0.720625, 5.152892, 16.985311], [2.171311, 0.831161, 18.201835], [0.720665, 3.170118, 18.856824], [2.169124, 5.653842, 19.375697], [0.719137, -0.678415, 20.126778], [2.172137, 1.693378, 20.873509], [0.705315, 4.194009, 21.492125], [2.169568, 6.611516, 22.129377], [0.724643, 1.139558, 0.458432], [2.159917, 3.56984, 0.909378], [0.700912, 6.08644, 1.609108], [2.219719, 8.410301, 2.478925], [0.722764, 2.003158, 3.296936], [2.044206, 4.51693, 3.460757], [0.768399, 6.942997, 4.400751], [2.105209, 2.977477, 5.637257], [2.171702, 7.516616, 16.385183], [0.720307, 1.290445, 15.807684], [2.175275, 3.656929, 15.062718], [0.722103, 6.099678, 14.336912], [2.173268, -0.156445, 13.705501], [0.723664, 2.235796, 13.040832], [2.175692, 4.667972, 12.320495], [0.723722, 7.11, 11.657699], [2.174985, 0.799709, 10.955872], [0.720517, 3.226316, 10.342626], [2.178652, 5.676068, 9.626043], [0.734068, 8.064422, 8.889975], [2.169601, 1.796174, 8.239339], [0.687643, 4.227749, 7.66996], [2.145404, 6.541919, 6.849659], [0.656165, 0.374795, 6.183333], [3.624583, 5.166559, 16.979787], [5.077855, 0.831161, 18.201835], [3.624583, 3.162912, 18.816399], [5.080042, 5.653842, 19.375697], [3.624583, -0.696737, 20.10759], [5.077029, 1.693378, 20.873509], [3.624583, 4.19325, 21.443151], [5.079598, 6.611516, 22.129377], [3.624583, 1.125285, 0.390249], [5.089249, 3.56984, 0.909378], [3.624583, 6.024285, 1.580673], [5.029447, 8.410301, 2.478925], [3.624583, 2.209628, 3.065919], [5.20496, 4.51693, 3.460757], [3.624583, 6.469769, 4.396437], [5.143957, 2.977477, 5.637257], [5.077464, 7.516616, 16.385183], [3.624583, 1.289592, 15.794284], [5.073891, 3.656929, 15.062718], [3.624583, 6.098752, 14.328383], [5.075898, -0.156445, 13.705501], [3.624583, 2.239865, 13.022236], [5.073474, 4.667972, 12.320495], [3.624583, 7.111797, 11.655939], [5.074181, 0.799709, 10.955872], [3.624583, 3.220865, 10.303499], [5.070514, 5.676068, 9.626043], [3.624583, 8.077662, 8.859394], [5.079565, 1.796174, 8.239339], [3.624583, 4.237044, 7.619736], [5.103762, 6.541919, 6.849659], [3.624583, 0.380749, 5.603159], [6.528541, 5.152892, 16.985311], [7.978381, 0.847621, 18.228621], [6.528501, 3.170118, 18.856824], [7.978381, 5.662126, 19.384736], [6.530029, -0.678415, 20.126778], [7.978381, 1.718064, 20.948576], [6.543851, 4.194009, 21.492125], [7.978381, 6.636385, 22.139757], [6.524523, 1.139558, 0.458432], [7.978381, 3.551029, 1.104938], [6.548254, 6.08644, 1.609108], [7.978381, 8.416387, 2.471734], [6.526402, 2.003158, 3.296936], [7.978381, 4.636948, 3.695576], [6.480767, 6.942997, 4.400751], [7.978381, 2.779939, 5.66766], [7.978381, 7.51852, 16.414582], [6.528859, 1.290445, 15.807684], [7.978381, 3.653978, 15.067473], [6.527063, 6.099678, 14.336912], [7.978381, -0.162441, 13.725805], [6.525502, 2.235796, 13.040832], [7.978381, 4.671401, 12.337699], [6.525444, 7.11, 11.657699], [7.978381, 0.789449, 10.983987], [6.528649, 3.226316, 10.342626], [7.978381, 5.691559, 9.634436], [6.515098, 8.064422, 8.889975], [7.978381, 1.776025, 8.321519], [6.561523, 4.227749, 7.66996], [7.978381, 6.573228, 6.809184], [6.593001, 0.374795, 6.183333]]}, "relaxed_by_dft_angstrom": {"symbols": ["Ag", "Ag", "Ag", "Ag", "Ag", "Ag", "Ag", "Ag", "Ag", "Ag", "Ag", "Ag", "Ag", "Ag", "Ag", "Ag", "Ag", "Ag", "Ag", "Ag", "Ag", "Ag", "Ag", "Ag", "Ag", "Ag", "Ag", "Ag", "Ag", "Ag", "Ag", "Ag", "Ag", "Ag", "Ag", "Ag", "Ag", "Ag", "Ag", "Ag", "Ag", "Ag", "Ag", "Ag", "Ag", "Ag", "Ag", "Ag", "Ag", "Ag", "Ag", "Ag", "Ag", "Ag", "Ag", "Ag", "Ag", "Ag", "Ag", "Ag", "Ag", "Ag", "Ag", "La", "Ag", "Ag", "Ag", "Ag", "Ag", "Ag", "Ag", "Ag", "Ag", "Ag", "Ag", "Ag", "Ag", "Ag", "Ag", "Ag", "Ag", "Ag", "Ag", "Ag", "Ag", "Ag", "Ag", "Ag", "Ag", "Ag", "Ag", "Ag", "Ag", "Ag", "Ag", "Ag"], "cell": [[8.707596, 0.0, 0.0], [0.0, 8.707596, 0.0], [0.0, -0.87076, 22.539511]], "positions": [[0.717869, 5.163394, 16.986947], [2.170637, 0.833106, 18.202502], [0.720792, 3.17213, 18.835973], [2.166713, 5.657318, 19.371449], [0.720556, -0.685517, 20.113201], [2.170226, 1.695643, 20.861604], [0.704917, 4.190548, 21.481448], [2.170022, 6.608734, 22.124428], [0.722368, 1.141244, 0.446902], [2.160453, 3.572045, 0.900255], [0.701655, 6.083872, 1.605408], [2.221128, 8.409804, 2.460195], [0.726103, 1.989142, 3.304457], [2.039855, 4.511049, 3.457573], [0.778797, 6.950274, 4.400345], [2.101437, 2.995778, 5.640782], [2.171477, 7.521749, 16.398025], [0.719886, 1.295552, 15.813747], [2.172964, 3.653326, 15.083668], [0.723456, 6.106367, 14.344473], [2.173196, -0.157376, 13.714367], [0.724044, 2.235832, 13.047295], [2.176208, 4.664975, 12.336501], [0.722603, 7.107523, 11.661447], [2.174966, 0.798143, 10.961472], [0.721978, 3.227267, 10.347195], [2.181632, 5.671825, 9.638532], [0.731422, 8.060122, 8.893225], [2.171581, 1.790189, 8.238852], [0.69037, 4.230635, 7.672039], [2.143606, 6.546741, 6.858804], [0.651557, 0.370755, 6.192752], [3.624583, 5.172824, 16.98247], [5.078529, 0.833106, 18.202502], [3.624583, 3.164026, 18.798738], [5.082453, 5.657318, 19.371449], [3.624583, -0.705963, 20.08531], [5.07894, 1.695643, 20.861604], [3.624583, 4.192302, 21.427827], [5.079144, 6.608734, 22.124428], [3.624583, 1.124486, 0.363534], [5.088713, 3.572045, 0.900255], [3.624583, 6.020299, 1.580044], [5.028038, 8.409804, 2.460195], [3.624583, 2.208966, 3.034898], [5.209311, 4.511049, 3.457573], [3.624583, 6.439651, 4.410232], [5.147729, 2.995778, 5.640782], [5.077689, 7.521749, 16.398025], [3.624583, 1.294471, 15.801097], [5.076202, 3.653326, 15.083668], [3.624583, 6.10139, 14.338553], [5.07597, -0.157376, 13.714367], [3.624583, 2.242068, 13.033302], [5.072958, 4.664975, 12.336501], [3.624583, 7.111676, 11.662494], [5.0742, 0.798143, 10.961472], [3.624583, 3.214917, 10.308675], [5.067534, 5.671825, 9.638532], [3.624583, 8.079927, 8.860293], [5.077585, 1.790189, 8.238852], [3.624583, 4.241184, 7.619846], [5.10556, 6.546741, 6.858804], [3.624583, 0.38799, 5.562538], [6.531297, 5.163394, 16.986947], [7.978381, 0.848867, 18.229477], [6.528374, 3.17213, 18.835973], [7.978381, 5.667071, 19.384625], [6.52861, -0.685517, 20.113201], [7.978381, 1.717006, 20.937789], [6.544249, 4.190548, 21.481448], [7.978381, 6.634791, 22.13796], [6.526798, 1.141244, 0.446902], [7.978381, 3.550909, 1.104687], [6.547511, 6.083872, 1.605408], [7.978381, 8.415134, 2.47323], [6.523063, 1.989142, 3.304457], [7.978381, 4.644235, 3.700637], [6.470369, 6.950274, 4.400345], [7.978381, 2.78696, 5.667802], [7.978381, 7.527044, 16.422557], [6.52928, 1.295552, 15.813747], [7.978381, 3.650336, 15.084018], [6.52571, 6.106367, 14.344473], [7.978381, -0.162379, 13.728536], [6.525122, 2.235832, 13.047295], [7.978381, 4.668777, 12.352945], [6.526563, 7.107523, 11.661447], [7.978381, 0.792612, 10.988614], [6.527188, 3.227267, 10.347195], [7.978381, 5.68647, 9.641369], [6.517744, 8.060122, 8.893225], [7.978381, 1.779176, 8.323895], [6.558796, 4.230635, 7.672039], [7.978381, 6.556585, 6.79706], [6.597609, 0.370755, 6.192752]]}}, {"cell": "Σ9(221) tilt boundary with one La", "site": "in place of one Ag, 0.7 Å from site 2, with like sites only 2.90 Å apart, 15 neighbours at 2.88–3.73 Å and the next at 4.04", "energy_from_the_grain_eV": -0.624, "k_mesh": [4, 4, 2], "energy_eV": -728635.2418435719, "stress_GPa": [[0.0654, -0.0, -0.0], [-0.0, -1.187, 0.3147], [-0.0, 0.3147, -1.0425]], "total_site_moment_bohr_magnetons": 0.0, "start_made_by": "relaxation in the learned potential PET-OMat", "start_angstrom": {"symbols": ["Ag", "Ag", "Ag", "Ag", "Ag", "Ag", "Ag", "Ag", "Ag", "Ag", "Ag", "Ag", "Ag", "Ag", "Ag", "Ag", "Ag", "Ag", "Ag", "Ag", "Ag", "Ag", "Ag", "Ag", "Ag", "Ag", "Ag", "Ag", "Ag", "Ag", "Ag", "Ag", "Ag", "Ag", "Ag", "Ag", "Ag", "Ag", "Ag", "Ag", "Ag", "Ag", "Ag", "Ag", "Ag", "Ag", "Ag", "Ag", "Ag", "Ag", "Ag", "Ag", "Ag", "Ag", "Ag", "Ag", "Ag", "Ag", "Ag", "Ag", "Ag", "Ag", "Ag", "Ag", "Ag", "Ag", "La", "Ag", "Ag", "Ag", "Ag", "Ag", "Ag", "Ag", "Ag", "Ag", "Ag", "Ag", "Ag", "Ag", "Ag", "Ag", "Ag", "Ag", "Ag", "Ag", "Ag", "Ag", "Ag", "Ag", "Ag", "Ag", "Ag", "Ag", "Ag", "Ag"], "cell": [[8.707596, 0.0, 0.0], [0.0, 8.707596, 0.0], [0.0, -0.87076, 22.539511]], "positions": [[0.674773, 5.228055, 17.030599], [2.173317, 0.731906, 18.298203], [0.786715, 3.124073, 18.847184], [2.173317, 5.647672, 19.431022], [0.755967, -0.708538, 20.304963], [2.173317, 1.720678, 20.979856], [0.70995, 4.157617, 21.524659], [2.173317, 6.548605, 22.250467], [0.724093, 1.142752, 0.480593], [2.173317, 3.581591, 1.084666], [0.721764, 6.018739, 1.697633], [2.173317, 8.43607, 2.498192], [0.722037, 2.116043, 3.199768], [2.173317, 4.599621, 3.743696], [0.718211, 6.924993, 4.392591], [2.173317, 2.638462, 5.606306], [2.173317, 7.546769, 16.352239], [0.723846, 1.458409, 15.909976], [2.173317, 3.750009, 15.096184], [0.742844, 6.09546, 14.262082], [2.173317, -0.098285, 13.735786], [0.721741, 2.295966, 13.069096], [2.173317, 4.656129, 12.269608], [0.737751, 7.09258, 11.587931], [2.173317, 0.814086, 10.994072], [0.723425, 3.214846, 10.272997], [2.173317, 5.620319, 9.538186], [0.725405, 8.043076, 8.890086], [2.173317, 1.753937, 8.268354], [0.72362, 4.182988, 7.501329], [2.173317, 6.559482, 6.80827], [0.721704, 0.295917, 6.179944], [3.671861, 5.228055, 17.030599], [5.00167, 0.528738, 18.269518], [3.55992, 3.124073, 18.847184], [5.049011, 5.675823, 19.473995], [3.590667, -0.708538, 20.304963], [5.073661, 1.702411, 20.893083], [3.636684, 4.157617, 21.524659], [5.081459, 6.564819, 22.242224], [3.622541, 1.142752, 0.480593], [5.076674, 3.570605, 1.048263], [3.62487, 6.018739, 1.697633], [5.079572, 8.438298, 2.478046], [3.624597, 2.116043, 3.199768], [5.075452, 4.594816, 3.709652], [3.628423, 6.924993, 4.392591], [5.077194, 2.651102, 5.591691], [4.946326, 7.667362, 16.111763], [3.622788, 1.458409, 15.909976], [5.121396, 3.753304, 15.10347], [3.60379, 6.09546, 14.262082], [5.062333, -0.113895, 13.543137], [3.624894, 2.295966, 13.069096], [5.072405, 4.677248, 12.260777], [3.608883, 7.09258, 11.587931], [5.07411, 0.829965, 10.919236], [3.623209, 3.214846, 10.272997], [5.070716, 5.629229, 9.526995], [3.621229, 8.043076, 8.890086], [5.076086, 1.763265, 8.240614], [3.623015, 4.182988, 7.501329], [5.074683, 6.559623, 6.801539], [3.62493, 0.295917, 6.179944], [6.527115, 5.707703, 17.020879], [8.05256, 0.528738, 18.269518], [6.527115, 3.109345, 18.240647], [8.005219, 5.675823, 19.473995], [6.527115, -0.718912, 20.251651], [7.980569, 1.702411, 20.893083], [6.527115, 4.139171, 21.487337], [7.972771, 6.564819, 22.242224], [6.527115, 1.149473, 0.439912], [7.977556, 3.570605, 1.048263], [6.527115, 6.016182, 1.690884], [7.974659, 8.438298, 2.478046], [6.527115, 2.117533, 3.180256], [7.978778, 4.594816, 3.709652], [6.527115, 6.918736, 4.387198], [7.977036, 2.651102, 5.591691], [8.107905, 7.667362, 16.111763], [6.527115, 1.261703, 15.700024], [7.932834, 3.753304, 15.10347], [6.527115, 6.155558, 14.230778], [7.991897, -0.113895, 13.543137], [6.527115, 2.305954, 13.004817], [7.981825, 4.677248, 12.260777], [6.527115, 7.091753, 11.545815], [7.98012, 0.829965, 10.919236], [6.527115, 3.231655, 10.254041], [7.983514, 5.629229, 9.526995], [6.527115, 8.045208, 8.863317], [7.978144, 1.763265, 8.240614], [6.527115, 4.189723, 7.494999], [7.979548, 6.559623, 6.801539], [6.527115, 0.298979, 6.158246]]}, "relaxed_by_dft_angstrom": {"symbols": ["Ag", "Ag", "Ag", "Ag", "Ag", "Ag", "Ag", "Ag", "Ag", "Ag", "Ag", "Ag", "Ag", "Ag", "Ag", "Ag", "Ag", "Ag", "Ag", "Ag", "Ag", "Ag", "Ag", "Ag", "Ag", "Ag", "Ag", "Ag", "Ag", "Ag", "Ag", "Ag", "Ag", "Ag", "Ag", "Ag", "Ag", "Ag", "Ag", "Ag", "Ag", "Ag", "Ag", "Ag", "Ag", "Ag", "Ag", "Ag", "Ag", "Ag", "Ag", "Ag", "Ag", "Ag", "Ag", "Ag", "Ag", "Ag", "Ag", "Ag", "Ag", "Ag", "Ag", "Ag", "Ag", "Ag", "La", "Ag", "Ag", "Ag", "Ag", "Ag", "Ag", "Ag", "Ag", "Ag", "Ag", "Ag", "Ag", "Ag", "Ag", "Ag", "Ag", "Ag", "Ag", "Ag", "Ag", "Ag", "Ag", "Ag", "Ag", "Ag", "Ag", "Ag", "Ag", "Ag"], "cell": [[8.707596, 0.0, 0.0], [0.0, 8.707596, 0.0], [0.0, -0.87076, 22.539511]], "positions": [[0.665174, 5.212175, 17.033386], [2.173317, 0.726352, 18.303423], [0.791924, 3.12677, 18.860385], [2.173317, 5.670434, 19.421829], [0.75418, -0.70808, 20.311218], [2.173317, 1.719803, 20.98685], [0.712353, 4.16191, 21.528667], [2.173317, 6.552332, 22.263144], [0.722046, 1.143079, 0.487739], [2.173317, 3.575646, 1.095699], [0.722699, 6.014837, 1.704835], [2.173317, 8.44073, 2.514709], [0.720911, 2.10565, 3.211534], [2.173317, 4.592136, 3.752145], [0.71983, 6.912624, 4.392711], [2.173317, 2.638498, 5.60961], [2.173317, 7.535706, 16.365786], [0.721409, 1.467443, 15.917866], [2.173317, 3.748381, 15.096758], [0.742474, 6.096104, 14.262668], [2.173317, -0.101322, 13.741042], [0.724714, 2.292478, 13.058288], [2.173317, 4.657649, 12.267949], [0.738348, 7.093984, 11.584338], [2.173317, 0.814513, 10.984661], [0.724072, 3.218509, 10.259267], [2.173317, 5.619549, 9.534482], [0.725114, 8.043661, 8.878592], [2.173317, 1.750892, 8.259192], [0.724655, 4.192117, 7.483697], [2.173317, 6.564109, 6.805792], [0.721025, 0.295734, 6.152958], [3.68146, 5.212175, 17.033386], [4.997902, 0.514055, 18.276347], [3.55471, 3.12677, 18.860385], [5.046137, 5.681582, 19.485168], [3.592454, -0.70808, 20.311218], [5.076377, 1.711204, 20.896749], [3.634282, 4.16191, 21.528667], [5.082533, 6.56901, 22.260462], [3.624588, 1.143079, 0.487739], [5.076631, 3.570329, 1.060544], [3.623935, 6.014837, 1.704835], [5.078412, 8.442529, 2.497129], [3.625723, 2.10565, 3.211534], [5.076926, 4.591617, 3.723434], [3.626804, 6.912624, 4.392711], [5.077753, 2.652045, 5.594596], [4.941373, 7.670499, 16.113871], [3.625225, 1.467443, 15.917866], [5.123128, 3.750844, 15.08736], [3.604161, 6.096104, 14.262668], [5.062557, -0.117109, 13.538051], [3.62192, 2.292478, 13.058288], [5.07212, 4.677312, 12.256739], [3.608286, 7.093984, 11.584338], [5.073009, 0.829739, 10.91109], [3.622562, 3.218509, 10.259267], [5.06747, 5.629034, 9.523176], [3.62152, 8.043661, 8.878592], [5.073912, 1.76065, 8.232122], [3.621979, 4.192117, 7.483697], [5.074516, 6.562049, 6.797299], [3.62561, 0.295734, 6.152958], [6.527115, 5.73366, 17.037215], [8.056328, 0.514055, 18.276347], [6.527115, 3.106276, 18.208204], [8.008093, 5.681582, 19.485168], [6.527115, -0.719375, 20.257199], [7.977853, 1.711204, 20.896749], [6.527115, 4.142123, 21.488727], [7.971697, 6.56901, 22.260462], [6.527115, 1.156083, 0.448887], [7.9776, 3.570329, 1.060544], [6.527115, 6.012748, 1.699892], [7.975818, 8.442529, 2.497129], [6.527115, 2.10533, 3.194064], [7.977304, 4.591617, 3.723434], [6.527115, 6.91665, 4.389276], [7.976477, 2.652045, 5.594596], [8.112857, 7.670499, 16.113871], [6.527115, 1.257022, 15.678627], [7.931102, 3.750844, 15.08736], [6.527115, 6.157824, 14.233236], [7.991673, -0.117109, 13.538051], [6.527115, 2.304165, 12.985593], [7.98211, 4.677312, 12.256739], [6.527115, 7.089447, 11.536962], [7.981221, 0.829739, 10.91109], [6.527115, 3.235215, 10.235259], [7.986761, 5.629034, 9.523176], [6.527115, 8.046664, 8.852223], [7.980318, 1.76065, 8.232122], [6.527115, 4.199183, 7.483662], [7.979714, 6.562049, 6.797299], [6.527115, 0.301007, 6.140111]]}}, {"cell": "Σ9(221) tilt boundary with one La", "site": "in place of one Ag, 0.5 Å from site 5, with like sites only 2.90 Å apart, 13 neighbours at 2.97–3.54 Å and the next at 4.19", "energy_from_the_grain_eV": -0.377, "k_mesh": [4, 4, 2], "energy_eV": -728634.9750485577, "stress_GPa": [[-0.0665, -0.0, -0.0], [-0.0, -0.9698, -0.3123], [-0.0, -0.3123, -1.2596]], "total_site_moment_bohr_magnetons": 0.0, "start_made_by": "relaxation in the learned potential PET-OMat", "start_angstrom": {"symbols": ["Ag", "Ag", "Ag", "La", "Ag", "Ag", "Ag", "Ag", "Ag", "Ag", "Ag", "Ag", "Ag", "Ag", "Ag", "Ag", "Ag", "Ag", "Ag", "Ag", "Ag", "Ag", "Ag", "Ag", "Ag", "Ag", "Ag", "Ag", "Ag", "Ag", "Ag", "Ag", "Ag", "Ag", "Ag", "Ag", "Ag", "Ag", "Ag", "Ag", "Ag", "Ag", "Ag", "Ag", "Ag", "Ag", "Ag", "Ag", "Ag", "Ag", "Ag", "Ag", "Ag", "Ag", "Ag", "Ag", "Ag", "Ag", "Ag", "Ag", "Ag", "Ag", "Ag", "Ag", "Ag", "Ag", "Ag", "Ag", "Ag", "Ag", "Ag", "Ag", "Ag", "Ag", "Ag", "Ag", "Ag", "Ag", "Ag", "Ag", "Ag", "Ag", "Ag", "Ag", "Ag", "Ag", "Ag", "Ag", "Ag", "Ag", "Ag", "Ag", "Ag", "Ag", "Ag", "Ag"], "cell": [[8.707596, 0.0, 0.0], [0.0, 8.707596, 0.0], [0.0, -0.87076, 22.539511]], "positions": [[0.654087, 4.970303, 16.817865], [2.173317, 0.762014, 18.2335], [0.711556, 3.172684, 18.863457], [2.173317, 6.057923, 19.19104], [0.64042, -0.392673, 20.355193], [2.173317, 1.909386, 20.957282], [0.719474, 4.312187, 21.549916], [2.173317, 6.76661, 22.294537], [0.721069, 1.314069, 0.505643], [2.173317, 3.721726, 1.100191], [0.718792, 6.14889, 1.707771], [2.173317, 8.574452, 2.537175], [0.716729, 2.233402, 3.198156], [2.173317, 4.688343, 3.769464], [0.714461, 7.012953, 4.376715], [2.173317, 2.658863, 5.594306], [2.173317, 7.43663, 16.278815], [0.721021, 1.19779, 15.789206], [2.173317, 3.53054, 14.967482], [0.713019, 6.013495, 14.254077], [2.173317, -0.238984, 13.631087], [0.720203, 2.130628, 12.96758], [2.173317, 4.571194, 12.25826], [0.719177, 7.006375, 11.593929], [2.173317, 0.710997, 10.911666], [0.721124, 3.144213, 10.258322], [2.173317, 5.567524, 9.53908], [0.722462, 7.968168, 8.866597], [2.173317, 1.721322, 8.248297], [0.721032, 4.157447, 7.511722], [2.173317, 6.521735, 6.770223], [0.722398, 0.306021, 6.202592], [3.692547, 4.970303, 16.817865], [5.08255, 0.815992, 18.227328], [3.635078, 3.172684, 18.863457], [5.140834, 5.737519, 19.331831], [3.706215, -0.392673, 20.355193], [5.116512, 1.914724, 20.976103], [3.62716, 4.312187, 21.549916], [5.062741, 6.70104, 22.192688], [3.625565, 1.314069, 0.505643], [5.08791, 3.710068, 1.104793], [3.627842, 6.14889, 1.707771], [5.077013, 8.551466, 2.468472], [3.629905, 2.233402, 3.198156], [5.080546, 4.683213, 3.769393], [3.632173, 7.012953, 4.376715], [5.07752, 2.655164, 5.596793], [5.052643, 7.426568, 16.45047], [3.625614, 1.19779, 15.789206], [5.109533, 3.508637, 14.941391], [3.633615, 6.013495, 14.254077], [5.074583, -0.261305, 13.700116], [3.626431, 2.130628, 12.96758], [5.080207, 4.572133, 12.260679], [3.627457, 7.006375, 11.593929], [5.071529, 0.6979, 10.9251], [3.62551, 3.144213, 10.258322], [5.077094, 5.568221, 9.542475], [3.624172, 7.968168, 8.866597], [5.076392, 1.717671, 8.254355], [3.625602, 4.157447, 7.511722], [5.077352, 6.522211, 6.774472], [3.624236, 0.306021, 6.202592], [6.527115, 5.048647, 16.905632], [7.97168, 0.815992, 18.227328], [6.527115, 3.178664, 18.855347], [7.913396, 5.737519, 19.331831], [6.527115, -0.591897, 20.199021], [7.937718, 1.914724, 20.976103], [6.527115, 4.341156, 21.531568], [7.991489, 6.70104, 22.192688], [6.527115, 1.260845, 0.440369], [7.96632, 3.710068, 1.104793], [6.527115, 6.150624, 1.690731], [7.977217, 8.551466, 2.468472], [6.527115, 2.209867, 3.189662], [7.973684, 4.683213, 3.769393], [6.527115, 7.021002, 4.369236], [7.97671, 2.655164, 5.596793], [8.001588, 7.426568, 16.45047], [6.527115, 1.164252, 15.79582], [7.944697, 3.508637, 14.941391], [6.527115, 6.02092, 14.299961], [7.979647, -0.261305, 13.700116], [6.527115, 2.10096, 12.942853], [7.974023, 4.572133, 12.260679], [6.527115, 7.007116, 11.610961], [7.982701, 0.6979, 10.9251], [6.527115, 3.142411, 10.259209], [7.977136, 5.568221, 9.542475], [6.527115, 7.968897, 8.873058], [7.977838, 1.717671, 8.254355], [6.527115, 4.155902, 7.514711], [7.976879, 6.522211, 6.774472], [6.527115, 0.304204, 6.205838]]}, "relaxed_by_dft_angstrom": {"symbols": ["Ag", "Ag", "Ag", "La", "Ag", "Ag", "Ag", "Ag", "Ag", "Ag", "Ag", "Ag", "Ag", "Ag", "Ag", "Ag", "Ag", "Ag", "Ag", "Ag", "Ag", "Ag", "Ag", "Ag", "Ag", "Ag", "Ag", "Ag", "Ag", "Ag", "Ag", "Ag", "Ag", "Ag", "Ag", "Ag", "Ag", "Ag", "Ag", "Ag", "Ag", "Ag", "Ag", "Ag", "Ag", "Ag", "Ag", "Ag", "Ag", "Ag", "Ag", "Ag", "Ag", "Ag", "Ag", "Ag", "Ag", "Ag", "Ag", "Ag", "Ag", "Ag", "Ag", "Ag", "Ag", "Ag", "Ag", "Ag", "Ag", "Ag", "Ag", "Ag", "Ag", "Ag", "Ag", "Ag", "Ag", "Ag", "Ag", "Ag", "Ag", "Ag", "Ag", "Ag", "Ag", "Ag", "Ag", "Ag", "Ag", "Ag", "Ag", "Ag", "Ag", "Ag", "Ag", "Ag"], "cell": [[8.707596, 0.0, 0.0], [0.0, 8.707596, 0.0], [0.0, -0.87076, 22.539511]], "positions": [[0.653208, 4.963392, 16.815439], [2.173317, 0.768868, 18.231528], [0.709792, 3.174998, 18.863004], [2.173317, 6.069224, 19.182481], [0.635514, -0.387595, 20.356648], [2.173317, 1.912458, 20.963539], [0.722756, 4.318821, 21.550964], [2.173317, 6.766826, 22.307119], [0.724116, 1.31596, 0.511634], [2.173317, 3.727839, 1.116283], [0.717142, 6.145739, 1.714772], [2.173317, 8.580774, 2.548905], [0.714274, 2.224982, 3.208248], [2.173317, 4.68503, 3.790484], [0.715305, 7.012329, 4.372409], [2.173317, 2.649302, 5.594012], [2.173317, 7.440087, 16.275422], [0.720244, 1.199494, 15.789867], [2.173317, 3.525846, 14.969738], [0.713238, 6.015075, 14.254914], [2.173317, -0.232452, 13.631529], [0.717993, 2.135568, 12.961228], [2.173317, 4.570396, 12.259951], [0.720583, 7.009068, 11.591652], [2.173317, 0.715912, 10.905908], [0.719786, 3.146405, 10.247122], [2.173317, 5.566331, 9.536947], [0.724159, 7.965075, 8.858205], [2.173317, 1.716504, 8.239111], [0.722182, 4.160473, 7.496702], [2.173317, 6.513123, 6.756108], [0.72071, 0.301135, 6.190281], [3.693426, 4.963392, 16.815439], [5.080726, 0.81969, 18.225454], [3.636842, 3.174998, 18.863004], [5.146406, 5.739724, 19.339792], [3.71112, -0.387595, 20.356648], [5.113701, 1.919421, 20.979556], [3.623878, 4.318821, 21.550964], [5.063363, 6.705247, 22.203392], [3.622518, 1.31596, 0.511634], [5.085321, 3.705916, 1.116879], [3.629492, 6.145739, 1.714772], [5.079082, 8.556389, 2.476758], [3.63236, 2.224982, 3.208248], [5.080032, 4.681655, 3.787234], [3.63133, 7.012329, 4.372409], [5.077317, 2.651324, 5.598249], [5.053545, 7.426468, 16.453046], [3.62639, 1.199494, 15.789867], [5.110738, 3.503743, 14.94999], [3.633396, 6.015075, 14.254914], [5.074357, -0.259632, 13.699771], [3.628642, 2.135568, 12.961228], [5.08046, 4.572815, 12.262808], [3.626051, 7.009068, 11.591652], [5.071622, 0.69662, 10.91823], [3.626848, 3.146405, 10.247122], [5.075756, 5.566339, 9.540359], [3.622475, 7.965075, 8.858205], [5.077722, 1.712271, 8.2479], [3.624452, 4.160473, 7.496702], [5.077353, 6.51674, 6.767085], [3.625924, 0.301135, 6.190281], [6.527115, 5.052456, 16.909252], [7.973504, 0.81969, 18.225454], [6.527115, 3.178405, 18.853497], [7.907825, 5.739724, 19.339792], [6.527115, -0.591099, 20.187841], [7.940529, 1.919421, 20.979556], [6.527115, 4.338885, 21.536357], [7.990867, 6.705247, 22.203392], [6.527115, 1.261981, 0.439436], [7.968909, 3.705916, 1.116879], [6.527115, 6.143482, 1.69552], [7.975148, 8.556389, 2.476758], [6.527115, 2.201824, 3.197747], [7.974198, 4.681655, 3.787234], [6.527115, 7.015721, 4.366754], [7.976913, 2.651324, 5.598249], [8.000685, 7.426468, 16.453046], [6.527115, 1.16339, 15.795471], [7.943492, 3.503743, 14.94999], [6.527115, 6.023827, 14.302116], [7.979873, -0.259632, 13.699771], [6.527115, 2.102776, 12.938472], [7.97377, 4.572815, 12.262808], [6.527115, 7.008095, 11.607596], [7.982608, 0.69662, 10.91823], [6.527115, 3.143858, 10.249174], [7.978475, 5.566339, 9.540359], [6.527115, 7.965159, 8.861253], [7.976508, 1.712271, 8.2479], [6.527115, 4.160842, 7.500412], [7.976877, 6.51674, 6.767085], [6.527115, 0.301223, 6.187635]]}}, {"cell": "clean Σ5(100) twist boundary", "dft_version": "0.2.0", "k_mesh": [4, 4, 2], "energy_eV": -760389.0121489483, "stress_GPa": [[1.06, -0.0286, 0.0035], [-0.0286, 1.1029, 0.0017], [0.0035, 0.0017, 0.3469]], "total_site_moment_bohr_magnetons": 0.0, "start_made_by": "relaxation in the learned potential PET-OMat", "start_angstrom": {"symbols": ["Ag", "Ag", "Ag", "Ag", "Ag", "Ag", "Ag", "Ag", "Ag", "Ag", "Ag", "Ag", "Ag", "Ag", "Ag", "Ag", "Ag", "Ag", "Ag", "Ag", "Ag", "Ag", "Ag", "Ag", "Ag", "Ag", "Ag", "Ag", "Ag", "Ag", "Ag", "Ag", "Ag", "Ag", "Ag", "Ag", "Ag", "Ag", "Ag", "Ag", "Ag", "Ag", "Ag", "Ag", "Ag", "Ag", "Ag", "Ag", "Ag", "Ag", "Ag", "Ag", "Ag", "Ag", "Ag", "Ag", "Ag", "Ag", "Ag", "Ag", "Ag", "Ag", "Ag", "Ag", "Ag", "Ag", "Ag", "Ag", "Ag", "Ag", "Ag", "Ag", "Ag", "Ag", "Ag", "Ag", "Ag", "Ag", "Ag", "Ag", "Ag", "Ag", "Ag", "Ag", "Ag", "Ag", "Ag", "Ag", "Ag", "Ag", "Ag", "Ag", "Ag", "Ag", "Ag", "Ag", "Ag", "Ag", "Ag", "Ag"], "cell": [[8.707596, -2.902532, 0.0], [2.902532, 8.707596, 0.0], [2.322026, 1.161013, 21.199068]], "positions": [[11.021211, 4.079211, 16.88076], [5.206446, 4.1582, 17.155065], [5.296016, 6.994522, 17.153913], [2.237293, 1.16633, 17.154943], [11.03289, 1.100667, 17.155405], [12.455213, 5.500447, 19.139728], [6.668747, 5.534104, 19.210138], [9.589259, 2.657854, 19.149111], [3.795747, 2.606174, 19.139265], [3.732892, 5.552141, 19.139755], [-0.008127, 0.016319, 0.010571], [8.709951, 0.014754, 0.010355], [8.705249, 2.922838, 0.026208], [5.210651, 4.075877, 21.194002], [2.883923, 5.822948, 0.010787], [1.460686, 1.498269, 2.080482], [10.183007, 1.446574, 2.080454], [10.120153, 4.392542, 2.080945], [4.32664, 4.340861, 2.071099], [7.247153, 1.464612, 2.010072], [2.894688, 2.919504, 4.33945], [2.883009, 5.898048, 4.064805], [11.678606, 5.832385, 4.065267], [8.619883, 0.004194, 4.066297], [8.709453, 2.840515, 4.065145], [4.288993, 7.327638, 14.664679], [9.570921, -0.274099, 14.938984], [9.044216, 3.734495, 14.664339], [11.366513, 2.102775, 14.664801], [4.868726, 3.152712, 14.665831], [9.279566, 1.719918, 12.680479], [2.859581, 2.92118, 12.670633], [11.018485, 4.080808, 12.609606], [4.670999, 5.236505, 12.680016], [12.765568, 6.440314, 12.679989], [11.311748, 2.048092, 10.610105], [4.931215, 3.218429, 10.609889], [4.352328, 7.274881, 10.625742], [9.563571, -0.276166, 10.594468], [8.984685, 3.780286, 10.610321], [4.636334, 5.278797, 8.539731], [1.150331, 0.558401, 8.540221], [9.2449, 1.762211, 8.540194], [2.897414, 2.917907, 8.610604], [11.056318, 4.077535, 8.549577], [9.626907, -0.328923, 6.555531], [9.047174, 3.846004, 6.554378], [2.549387, 4.89594, 6.555409], [4.871683, 3.26422, 6.555871], [4.344979, 7.272814, 6.281226], [5.216147, 1.176679, 16.88076], [11.01151, 7.060732, 17.155065], [8.198548, 1.189458, 17.153913], [8.042357, 4.068862, 17.154943], [8.130358, 6.905731, 17.155405], [6.650149, 2.597915, 19.139728], [9.571279, -0.27096, 19.210138], [6.686728, 8.462918, 19.149111], [9.600811, 5.508705, 19.139265], [6.635424, -0.252923, 19.139755], [5.796937, 2.918851, 0.010571], [5.807419, 5.819818, 0.010355], [2.900185, 0.020306, 0.026208], [11.015715, 6.978409, 21.194002], [5.786455, 0.017884, 0.010787], [7.26575, 4.400801, 2.080482], [7.280476, 7.251638, 2.080454], [4.315089, 1.49001, 2.080945], [7.229172, -1.464203, 2.071099], [4.344621, 7.269675, 2.010072], [8.699752, 5.822036, 4.33945], [5.785541, 0.092984, 4.064805], [5.873543, 2.929853, 4.065267], [5.717351, 5.809258, 4.066297], [2.904389, -0.062016, 4.065145], [7.191525, 1.522574, 14.664679], [6.668389, 5.530965, 14.938984], [3.239152, 0.831964, 14.664339], [8.463981, 7.907839, 14.664801], [10.673789, 6.055243, 14.665831], [6.377034, 7.524982, 12.680479], [8.664645, 5.823712, 12.670633], [5.213421, 1.178276, 12.609606], [7.573531, -0.568559, 12.680016], [6.960504, 3.537782, 12.679989], [5.506684, -0.85444, 10.610105], [10.736278, 6.120961, 10.609889], [7.25486, 1.469817, 10.625742], [6.661039, 5.528898, 10.594468], [3.179621, 0.877754, 10.610321], [7.538866, -0.526266, 8.539731], [6.955395, 3.460933, 8.540221], [6.342368, 7.567275, 8.540194], [8.702478, 5.820439, 8.610604], [5.251254, 1.175003, 8.549577], [6.724375, 5.476141, 6.555531], [3.24211, 0.943472, 6.554378], [5.451919, -0.909124, 6.555409], [10.676747, 6.166752, 6.555871], [7.247511, 1.46775, 6.281226]]}, "relaxed_by_dft_angstrom": {"symbols": ["Ag", "Ag", "Ag", "Ag", "Ag", "Ag", "Ag", "Ag", "Ag", "Ag", "Ag", "Ag", "Ag", "Ag", "Ag", "Ag", "Ag", "Ag", "Ag", "Ag", "Ag", "Ag", "Ag", "Ag", "Ag", "Ag", "Ag", "Ag", "Ag", "Ag", "Ag", "Ag", "Ag", "Ag", "Ag", "Ag", "Ag", "Ag", "Ag", "Ag", "Ag", "Ag", "Ag", "Ag", "Ag", "Ag", "Ag", "Ag", "Ag", "Ag", "Ag", "Ag", "Ag", "Ag", "Ag", "Ag", "Ag", "Ag", "Ag", "Ag", "Ag", "Ag", "Ag", "Ag", "Ag", "Ag", "Ag", "Ag", "Ag", "Ag", "Ag", "Ag", "Ag", "Ag", "Ag", "Ag", "Ag", "Ag", "Ag", "Ag", "Ag", "Ag", "Ag", "Ag", "Ag", "Ag", "Ag", "Ag", "Ag", "Ag", "Ag", "Ag", "Ag", "Ag", "Ag", "Ag", "Ag", "Ag", "Ag", "Ag"], "cell": [[8.707596, -2.902532, 0.0], [2.902532, 8.707596, 0.0], [2.322026, 1.161013, 21.199068]], "positions": [[11.021211, 4.079211, 16.88076], [5.206446, 4.1582, 17.155065], [5.296016, 6.994522, 17.153913], [2.237293, 1.16633, 17.154943], [11.03289, 1.100667, 17.155405], [12.455213, 5.500447, 19.139728], [6.668747, 5.534104, 19.210138], [9.58926, 2.657854, 19.149111], [3.795747, 2.606173, 19.139265], [3.732892, 5.552141, 19.139755], [-0.008127, 0.016319, 0.010571], [8.709951, 0.014754, 0.010355], [8.705249, 2.922838, 0.026208], [5.210651, 4.075877, 21.194002], [2.883923, 5.822948, 0.010787], [1.460686, 1.498269, 2.080482], [10.183007, 1.446574, 2.080455], [10.120153, 4.392542, 2.080945], [4.32664, 4.340861, 2.071099], [7.247153, 1.464611, 2.010072], [2.894688, 2.919504, 4.33945], [2.883009, 5.898048, 4.064805], [11.678607, 5.832385, 4.065267], [8.619883, 0.004194, 4.066297], [8.709453, 2.840515, 4.065145], [4.288993, 7.327638, 14.664679], [9.570921, -0.274099, 14.938984], [9.044217, 3.734495, 14.664339], [11.366513, 2.102775, 14.664801], [4.868726, 3.152711, 14.665831], [9.279566, 1.719918, 12.680479], [2.859581, 2.92118, 12.670633], [11.018485, 4.080808, 12.609606], [4.670999, 5.236505, 12.680016], [12.765568, 6.440314, 12.679989], [11.311748, 2.048092, 10.610105], [4.931215, 3.218429, 10.609889], [4.352328, 7.274881, 10.625742], [9.563571, -0.276166, 10.594468], [8.984685, 3.780286, 10.610321], [4.636334, 5.278797, 8.539731], [1.150331, 0.558401, 8.540221], [9.2449, 1.762211, 8.540194], [2.897414, 2.917907, 8.610604], [11.056318, 4.077535, 8.549577], [9.626907, -0.328923, 6.555531], [9.047174, 3.846004, 6.554379], [2.549387, 4.89594, 6.555409], [4.871683, 3.26422, 6.555871], [4.344979, 7.272814, 6.281226], [5.216147, 1.176679, 16.88076], [11.01151, 7.060732, 17.155065], [8.198548, 1.189458, 17.153913], [8.042357, 4.068862, 17.154943], [8.130358, 6.905731, 17.155405], [6.650149, 2.597915, 19.139728], [9.571279, -0.27096, 19.210138], [6.686728, 8.462918, 19.149111], [9.600811, 5.508705, 19.139265], [6.635424, -0.252923, 19.139755], [5.796937, 2.918851, 0.010571], [5.807419, 5.819818, 0.010355], [2.900185, 0.020306, 0.026208], [11.015715, 6.978409, 21.194002], [5.786455, 0.017884, 0.010787], [7.26575, 4.400801, 2.080482], [7.280475, 7.251638, 2.080455], [4.315089, 1.49001, 2.080945], [7.229172, -1.464203, 2.071099], [4.344621, 7.269675, 2.010072], [8.699752, 5.822036, 4.33945], [5.785541, 0.092984, 4.064805], [5.873543, 2.929853, 4.065267], [5.717351, 5.809258, 4.066297], [2.904389, -0.062017, 4.065145], [7.191525, 1.522574, 14.664679], [6.668389, 5.530965, 14.938984], [3.239153, 0.831963, 14.664339], [8.463981, 7.907839, 14.664801], [10.67379, 6.055243, 14.665831], [6.377034, 7.524982, 12.680479], [8.664645, 5.823712, 12.670633], [5.213421, 1.178276, 12.609606], [7.573531, -0.568559, 12.680016], [6.960504, 3.537782, 12.679989], [5.506684, -0.85444, 10.610105], [10.736279, 6.120961, 10.609889], [7.25486, 1.469817, 10.625742], [6.661039, 5.528898, 10.594468], [3.179621, 0.877754, 10.610321], [7.538866, -0.526267, 8.539731], [6.955395, 3.460933, 8.540221], [6.342368, 7.567275, 8.540194], [8.702478, 5.820439, 8.610604], [5.251254, 1.175003, 8.549577], [6.724375, 5.476141, 6.555531], [3.24211, 0.943472, 6.554379], [5.451919, -0.909124, 6.555409], [10.676747, 6.166752, 6.555871], [7.247511, 1.46775, 6.281226]]}}, {"cell": "Σ5(100) twist boundary with one La", "site": "in place of one Ag, with the grains slid, 12 neighbours at 3.11–3.18 Å and the next at 3.92", "energy_from_the_grain_eV": -0.966, "k_mesh": [4, 4, 2], "energy_eV": -759050.6164103677, "stress_GPa": [[0.2012, -0.0086, -0.0265], [-0.0086, 0.2242, 0.0347], [-0.0265, 0.0347, -0.6629]], "total_site_moment_bohr_magnetons": 0.0, "start_made_by": "relaxation in the learned potential PET-OMat", "start_angstrom": {"symbols": ["Ag", "Ag", "Ag", "Ag", "Ag", "Ag", "Ag", "Ag", "Ag", "Ag", "Ag", "Ag", "Ag", "Ag", "Ag", "Ag", "Ag", "Ag", "Ag", "Ag", "Ag", "Ag", "Ag", "Ag", "La", "Ag", "Ag", "Ag", "Ag", "Ag", "Ag", "Ag", "Ag", "Ag", "Ag", "Ag", "Ag", "Ag", "Ag", "Ag", "Ag", "Ag", "Ag", "Ag", "Ag", "Ag", "Ag", "Ag", "Ag", "Ag", "Ag", "Ag", "Ag", "Ag", "Ag", "Ag", "Ag", "Ag", "Ag", "Ag", "Ag", "Ag", "Ag", "Ag", "Ag", "Ag", "Ag", "Ag", "Ag", "Ag", "Ag", "Ag", "Ag", "Ag", "Ag", "Ag", "Ag", "Ag", "Ag", "Ag", "Ag", "Ag", "Ag", "Ag", "Ag", "Ag", "Ag", "Ag", "Ag", "Ag", "Ag", "Ag", "Ag", "Ag", "Ag", "Ag", "Ag", "Ag", "Ag", "Ag"], "cell": [[8.707596, -2.902532, 0.0], [2.902532, 8.707596, 0.0], [2.322026, 1.161013, 21.199068]], "positions": [[11.311528, 3.570825, 17.156605], [5.601992, 3.514897, 17.138187], [5.430617, 6.387624, 17.148896], [2.62114, 0.514395, 17.135523], [11.313473, 0.597456, 16.874163], [12.772283, 4.947949, 19.199684], [6.99009, 4.980651, 19.117295], [9.896476, 2.02439, 19.131149], [4.034618, 2.073062, 19.103524], [4.042097, 4.916475, 19.129487], [0.320799, -0.553249, -0.039129], [8.996407, -0.581839, -0.012371], [8.989639, 2.331493, -0.012251], [5.516736, 3.479301, 21.159775], [3.209153, 5.233863, -0.029548], [1.758818, 0.838981, 2.065278], [10.443387, 0.862487, 1.984592], [10.47123, 3.78707, 1.975459], [4.639691, 3.78563, 1.984468], [7.512673, 0.886294, 1.983699], [3.036621, 2.443582, 4.082979], [3.431975, 5.221312, 4.098336], [11.782139, 5.090634, 4.085363], [8.972674, -0.815577, 4.100981], [8.987714, 2.339724, 4.360964], [4.050403, 7.85452, 14.942473], [9.334001, 0.265597, 14.658369], [8.749341, 4.436307, 14.668546], [10.951415, 2.583065, 14.673178], [4.568976, 3.857652, 14.673762], [8.950607, 2.353788, 12.678292], [2.5945, 3.51666, 12.619547], [10.76031, 4.664041, 12.695655], [4.339901, 5.864273, 12.701605], [12.461602, 6.951765, 12.701088], [11.01282, 2.646038, 10.619255], [4.640444, 3.801802, 10.658175], [4.047, 7.844958, 10.637999], [9.27024, 0.316433, 10.621465], [8.699393, 4.371081, 10.620701], [4.380862, 5.80305, 8.61128], [0.840696, 1.15001, 8.614167], [8.99046, 2.345222, 8.574331], [2.639135, 3.499259, 8.589629], [10.73636, 4.709036, 8.578728], [9.317403, 0.25907, 6.637787], [8.6617, 4.430499, 6.639546], [2.366868, 5.574795, 6.636923], [4.632839, 3.79542, 6.334291], [4.122357, 7.820796, 6.579913], [5.50557, 0.678221, 17.139474], [11.399785, 6.402073, 17.146928], [8.338332, 0.577162, 17.140118], [8.437494, 3.414319, 17.143827], [8.410673, 6.398882, 16.870129], [6.968575, 2.041462, 19.177765], [9.888452, -0.826902, 19.116809], [6.992594, 7.837865, 19.107677], [9.839849, 4.967327, 19.12979], [6.938028, -0.893024, 19.10649], [6.084325, 2.339216, -0.029234], [6.083448, 5.267809, -0.021383], [3.184474, -0.566766, -0.024878], [11.312294, 6.420253, 21.168336], [6.069715, -0.583294, -0.038371], [7.545912, 3.81556, 1.982523], [7.520553, 6.741937, 2.064588], [4.593922, 0.867206, 2.055724], [7.539991, -2.021067, 1.985588], [4.683434, 6.713464, 2.065698], [9.004639, 5.493763, 4.103446], [6.19494, -0.41591, 4.083495], [5.833268, 2.353615, 4.104406], [6.232114, 5.133769, 4.08074], [3.183919, -0.561188, 4.335024], [6.958031, 2.054383, 14.937449], [6.429954, 6.063091, 14.666596], [2.940193, 1.535191, 14.662247], [8.050632, 8.387281, 14.665714], [10.377909, 6.765426, 14.677402], [6.044728, 8.152877, 12.690416], [8.411353, 6.409584, 12.628874], [4.960803, 1.770994, 12.700787], [7.249887, 0.068877, 12.692753], [6.666724, 4.047736, 12.695597], [5.215973, -0.243092, 10.65647], [10.44632, 6.704493, 10.65746], [6.958022, 2.057229, 10.605136], [6.382335, 6.111205, 10.656888], [2.878256, 1.473599, 10.65628], [7.237202, -0.017509, 8.580147], [6.628534, 4.099189, 8.58094], [6.089085, 8.147476, 8.643119], [8.42941, 6.446566, 8.621971], [4.88354, 1.789714, 8.614839], [6.418372, 6.182743, 6.574926], [2.855223, 1.409424, 6.580924], [5.151531, -0.228638, 6.579405], [10.441603, 6.696271, 6.334684], [6.902505, 2.019461, 6.642009]]}, "relaxed_by_dft_angstrom": {"symbols": ["Ag", "Ag", "Ag", "Ag", "Ag", "Ag", "Ag", "Ag", "Ag", "Ag", "Ag", "Ag", "Ag", "Ag", "Ag", "Ag", "Ag", "Ag", "Ag", "Ag", "Ag", "Ag", "Ag", "Ag", "La", "Ag", "Ag", "Ag", "Ag", "Ag", "Ag", "Ag", "Ag", "Ag", "Ag", "Ag", "Ag", "Ag", "Ag", "Ag", "Ag", "Ag", "Ag", "Ag", "Ag", "Ag", "Ag", "Ag", "Ag", "Ag", "Ag", "Ag", "Ag", "Ag", "Ag", "Ag", "Ag", "Ag", "Ag", "Ag", "Ag", "Ag", "Ag", "Ag", "Ag", "Ag", "Ag", "Ag", "Ag", "Ag", "Ag", "Ag", "Ag", "Ag", "Ag", "Ag", "Ag", "Ag", "Ag", "Ag", "Ag", "Ag", "Ag", "Ag", "Ag", "Ag", "Ag", "Ag", "Ag", "Ag", "Ag", "Ag", "Ag", "Ag", "Ag", "Ag", "Ag", "Ag", "Ag", "Ag"], "cell": [[8.707596, -2.902532, 0.0], [2.902532, 8.707596, 0.0], [2.322026, 1.161013, 21.199068]], "positions": [[11.31009, 3.569357, 17.155364], [5.602731, 3.517698, 17.134363], [5.429132, 6.387147, 17.142698], [2.617924, 0.522541, 17.130212], [11.311485, 0.596844, 16.864588], [12.772929, 4.949721, 19.194911], [6.988201, 4.979529, 19.114313], [9.894426, 2.022952, 19.123268], [4.035416, 2.076024, 19.09276], [4.041011, 4.917353, 19.120573], [0.322746, -0.556127, -0.047225], [8.998481, -0.583333, -0.023322], [8.988064, 2.331616, -0.02582], [5.514298, 3.478611, 21.151211], [3.209707, 5.233642, -0.039909], [1.753376, 0.835073, 2.060058], [10.447079, 0.861085, 1.974357], [10.470384, 3.788885, 1.96062], [4.641343, 3.787367, 1.977376], [7.513831, 0.882765, 1.971985], [3.023169, 2.431581, 4.078705], [3.449929, 5.210804, 4.110587], [11.789484, 5.070865, 4.081798], [8.966588, -0.832159, 4.114442], [8.990147, 2.335966, 4.364174], [4.049839, 7.859983, 14.950159], [9.333933, 0.26543, 14.657623], [8.747105, 4.4366, 14.66802], [10.951316, 2.586837, 14.675945], [4.571355, 3.860669, 14.678936], [8.95151, 2.35098, 12.679916], [2.597628, 3.520657, 12.619762], [10.757335, 4.665529, 12.69942], [4.337813, 5.865021, 12.705806], [12.463572, 6.949466, 12.707956], [11.009696, 2.649299, 10.623647], [4.641694, 3.803832, 10.659506], [4.045126, 7.84315, 10.648213], [9.273708, 0.313731, 10.628306], [8.696676, 4.368956, 10.629824], [4.380443, 5.812503, 8.620647], [0.848321, 1.147556, 8.62285], [8.988174, 2.344679, 8.579889], [2.642105, 3.500236, 8.600462], [10.734972, 4.711654, 8.587326], [9.320087, 0.249437, 6.651307], [8.659281, 4.43993, 6.649733], [2.376594, 5.576795, 6.649659], [4.632983, 3.791273, 6.344902], [4.114532, 7.832262, 6.580409], [5.501384, 0.679963, 17.133131], [11.397571, 6.404675, 17.144713], [8.340862, 0.576332, 17.133201], [8.439365, 3.417945, 17.138827], [8.405518, 6.398871, 16.861033], [6.971127, 2.040035, 19.16984], [9.88647, -0.827423, 19.114591], [6.9883, 7.838444, 19.09449], [9.839043, 4.970085, 19.120363], [6.93251, -0.891362, 19.094213], [6.084901, 2.338661, -0.039878], [6.086051, 5.268062, -0.033538], [3.182448, -0.566365, -0.036395], [11.309311, 6.423746, 21.158781], [6.068345, -0.581165, -0.046709], [7.543204, 3.814296, 1.972307], [7.524242, 6.743342, 2.059082], [4.592049, 0.872392, 2.0451], [7.542423, -2.020599, 1.979145], [4.685335, 6.70502, 2.058299], [9.015513, 5.503348, 4.109133], [6.184725, -0.402769, 4.07865], [5.821338, 2.36067, 4.111231], [6.252285, 5.140221, 4.082709], [3.186632, -0.563776, 4.34371], [6.957679, 2.056193, 14.942134], [6.427204, 6.067319, 14.66484], [2.944845, 1.537205, 14.662833], [8.054388, 8.388934, 14.666876], [10.382168, 6.765048, 14.681753], [6.046093, 8.153146, 12.692469], [8.414466, 6.412358, 12.63008], [4.960012, 1.773845, 12.703441], [7.250847, 0.067223, 12.695042], [6.666074, 4.046812, 12.701454], [5.214395, -0.241343, 10.663838], [10.448354, 6.70547, 10.660051], [6.958624, 2.054224, 10.613836], [6.382857, 6.10811, 10.665512], [2.87766, 1.474314, 10.663786], [7.238166, -0.019867, 8.590229], [6.626601, 4.096524, 8.588701], [6.086255, 8.147584, 8.650331], [8.421818, 6.443804, 8.637076], [4.884532, 1.782952, 8.623301], [6.408829, 6.178132, 6.580179], [2.866953, 1.414977, 6.583749], [5.160135, -0.241126, 6.583474], [10.437245, 6.6993, 6.344201], [6.893105, 2.015829, 6.65003]]}}, {"cell": "Σ5(100) twist boundary with one La", "site": "in place of one Ag, 0.3 Å from site 4, 12 neighbours at 3.11–3.17 Å and the next at 3.91", "energy_from_the_grain_eV": -0.938, "k_mesh": [4, 4, 2], "energy_eV": -759050.589925679, "stress_GPa": [[-0.1032, -0.0293, -0.0372], [-0.0293, -0.0296, 0.0098], [-0.0372, 0.0098, -0.6492]], "total_site_moment_bohr_magnetons": 0.0, "start_made_by": "relaxation in the learned potential PET-OMat", "start_angstrom": {"symbols": ["Ag", "Ag", "Ag", "Ag", "Ag", "Ag", "Ag", "Ag", "Ag", "Ag", "Ag", "Ag", "Ag", "Ag", "Ag", "Ag", "Ag", "Ag", "Ag", "Ag", "Ag", "Ag", "Ag", "Ag", "Ag", "Ag", "Ag", "Ag", "Ag", "Ag", "Ag", "Ag", "Ag", "Ag", "Ag", "Ag", "Ag", "Ag", "Ag", "Ag", "Ag", "Ag", "Ag", "Ag", "Ag", "Ag", "Ag", "Ag", "Ag", "Ag", "Ag", "Ag", "Ag", "Ag", "Ag", "Ag", "Ag", "Ag", "Ag", "Ag", "Ag", "Ag", "Ag", "Ag", "Ag", "Ag", "Ag", "Ag", "Ag", "Ag", "Ag", "Ag", "Ag", "Ag", "Ag", "Ag", "Ag", "Ag", "Ag", "Ag", "Ag", "Ag", "Ag", "Ag", "Ag", "Ag", "Ag", "Ag", "Ag", "Ag", "Ag", "Ag", "Ag", "La", "Ag", "Ag", "Ag", "Ag", "Ag", "Ag"], "cell": [[8.707596, -2.902532, 0.0], [2.902532, 8.707596, 0.0], [2.322026, 1.161013, 21.199068]], "positions": [[11.026263, 4.082919, 16.913395], [5.234583, 4.159401, 17.202709], [5.315593, 6.997338, 17.180852], [2.246307, 1.164544, 17.203568], [11.05953, 1.089747, 17.190677], [12.466998, 5.496689, 19.169743], [6.688156, 5.535313, 19.231629], [9.6098, 2.656167, 19.161132], [3.813101, 2.60493, 19.165113], [3.750598, 5.555741, 19.15738], [0.009856, 0.011059, 0.018107], [8.724725, 0.020589, 0.015305], [8.717441, 2.916656, 0.037193], [5.224985, 4.076597, 21.204421], [2.90462, 5.822776, 0.016412], [1.462339, 1.496895, 2.072056], [10.194075, 1.455452, 2.075403], [10.153036, 4.373232, 2.068983], [4.347231, 4.342224, 2.064634], [7.258405, 1.464237, 2.029972], [2.898929, 2.921679, 4.340447], [2.935322, 5.847055, 4.032515], [11.683369, 5.854248, 4.127481], [8.678933, 0.044573, 4.030266], [8.740239, 2.843186, 4.131826], [4.266067, 7.338507, 14.719355], [9.566566, -0.279386, 14.995774], [9.021591, 3.760715, 14.692418], [11.323814, 2.120173, 14.719208], [4.829537, 3.169736, 14.735819], [9.266522, 1.706457, 12.765965], [2.847783, 2.932933, 12.725663], [11.006364, 4.088013, 12.663955], [4.639721, 5.242286, 12.767867], [12.767291, 6.462638, 12.765728], [11.31983, 2.039727, 10.672487], [4.898306, 3.209695, 10.668922], [4.342517, 7.287312, 10.725561], [9.570836, -0.245503, 10.653958], [8.976437, 3.756833, 10.691794], [4.809241, 5.203386, 8.507876], [0.95675, 0.647114, 8.505621], [9.315641, 1.947909, 8.516134], [2.889674, 2.925093, 8.661462], [11.240056, 3.99922, 8.631048], [9.646839, -0.150677, 6.58483], [10.183498, 4.391058, 6.032267], [2.710269, 4.875598, 6.583864], [4.841894, 3.101422, 6.57912], [4.34787, 7.273055, 6.315521], [5.227488, 1.173247, 16.92273], [11.029448, 7.054025, 17.194292], [8.22017, 1.182869, 17.184301], [8.059514, 4.064641, 17.190788], [8.15418, 6.895859, 17.17988], [6.66735, 2.591365, 19.161564], [9.583337, -0.273254, 19.240618], [6.70703, 8.459586, 19.162851], [9.617208, 5.508009, 19.167702], [6.65266, -0.257116, 19.163656], [5.811491, 2.911099, 0.015022], [5.818767, 5.820841, 0.019941], [2.908551, 0.018538, 0.032779], [11.028466, 6.97681, 21.222831], [5.802878, 0.021804, 0.018481], [7.258828, 4.378023, 2.068897], [7.271024, 7.270672, 2.066594], [4.327399, 1.482158, 2.072745], [7.25848, -1.445546, 2.0553], [4.356272, 7.269346, 2.029433], [8.707067, 5.822656, 4.083536], [5.774577, 0.087053, 4.12516], [5.829197, 2.887553, 4.030631], [5.731832, 5.790504, 4.128347], [2.871912, -0.007852, 4.028432], [7.16824, 1.541385, 14.724324], [6.661048, 5.535871, 14.976422], [3.235107, 0.831038, 14.726028], [8.446479, 7.911346, 14.697456], [10.647657, 6.069224, 14.707202], [6.359656, 7.5355, 12.73976], [8.652788, 5.834483, 12.690492], [5.188887, 1.210455, 12.691662], [7.562134, -0.555645, 12.738025], [6.933578, 3.547478, 12.741168], [5.484689, -0.816204, 10.688895], [10.755056, 6.140059, 10.685659], [7.240129, 1.478927, 10.72676], [6.61615, 5.52891, 10.673885], [3.146409, 0.907093, 10.670603], [7.607827, -0.32983, 8.621243], [6.861577, 3.277438, 8.621389], [6.142748, 7.657004, 8.618616], [8.691533, 5.821603, 8.348981], [5.157542, 1.005506, 8.52262], [7.266059, 4.342132, 6.028631], [3.064966, 0.973812, 6.579523], [4.3215, -1.44227, 6.029853], [10.14089, 7.2989, 6.032344], [7.240908, 1.468416, 6.316001]]}, "relaxed_by_dft_angstrom": {"symbols": ["Ag", "Ag", "Ag", "Ag", "Ag", "Ag", "Ag", "Ag", "Ag", "Ag", "Ag", "Ag", "Ag", "Ag", "Ag", "Ag", "Ag", "Ag", "Ag", "Ag", "Ag", "Ag", "Ag", "Ag", "Ag", "Ag", "Ag", "Ag", "Ag", "Ag", "Ag", "Ag", "Ag", "Ag", "Ag", "Ag", "Ag", "Ag", "Ag", "Ag", "Ag", "Ag", "Ag", "Ag", "Ag", "Ag", "Ag", "Ag", "Ag", "Ag", "Ag", "Ag", "Ag", "Ag", "Ag", "Ag", "Ag", "Ag", "Ag", "Ag", "Ag", "Ag", "Ag", "Ag", "Ag", "Ag", "Ag", "Ag", "Ag", "Ag", "Ag", "Ag", "Ag", "Ag", "Ag", "Ag", "Ag", "Ag", "Ag", "Ag", "Ag", "Ag", "Ag", "Ag", "Ag", "Ag", "Ag", "Ag", "Ag", "Ag", "Ag", "Ag", "Ag", "La", "Ag", "Ag", "Ag", "Ag", "Ag", "Ag"], "cell": [[8.707596, -2.902532, 0.0], [2.902532, 8.707596, 0.0], [2.322026, 1.161013, 21.199068]], "positions": [[11.028372, 4.084336, 16.90999], [5.226002, 4.159843, 17.207117], [5.308324, 7.000709, 17.178358], [2.246058, 1.162856, 17.206424], [11.0548, 1.093753, 17.1919], [12.465455, 5.498091, 19.170826], [6.685486, 5.536361, 19.231106], [9.607171, 2.656673, 19.157079], [3.807963, 2.602937, 19.165323], [3.747231, 5.557771, 19.158101], [0.007366, 0.008783, 0.016698], [8.724211, 0.022346, 0.013684], [8.715315, 2.917641, 0.033076], [5.221816, 4.077756, 21.202319], [2.905481, 5.823814, 0.013101], [1.460741, 1.494607, 2.062591], [10.191001, 1.459171, 2.067864], [10.153427, 4.370602, 2.065509], [4.349988, 4.343977, 2.052568], [7.257859, 1.466012, 2.025216], [2.90126, 2.921385, 4.333267], [2.933202, 5.837082, 4.023083], [11.685293, 5.849541, 4.12033], [8.68692, 0.041838, 4.020247], [8.736107, 2.841297, 4.128351], [4.272167, 7.337825, 14.718252], [9.566967, -0.281373, 15.010284], [9.025162, 3.758802, 14.703139], [11.32966, 2.118644, 14.727775], [4.833719, 3.170846, 14.744955], [9.272677, 1.708531, 12.775562], [2.849844, 2.932304, 12.737189], [11.006068, 4.087672, 12.669245], [4.640615, 5.241967, 12.773626], [12.765932, 6.46663, 12.775371], [11.324233, 2.040452, 10.678398], [4.898115, 3.20695, 10.677637], [4.343054, 7.290596, 10.732905], [9.56908, -0.241435, 10.663261], [8.976866, 3.753097, 10.699839], [4.824509, 5.186289, 8.502699], [0.942902, 0.663641, 8.507703], [9.330452, 1.964792, 8.510455], [2.887732, 2.924416, 8.66789], [11.26081, 3.999972, 8.628316], [9.648076, -0.134902, 6.576754], [10.183109, 4.378487, 6.019999], [2.728649, 4.873468, 6.578255], [4.840735, 3.079213, 6.574244], [4.346787, 7.275032, 6.299741], [5.23129, 1.176242, 16.923792], [11.025698, 7.051506, 17.196638], [8.214986, 1.18327, 17.184873], [8.056854, 4.062877, 17.188222], [8.152431, 6.897599, 17.183275], [6.665333, 2.595683, 19.164426], [9.581757, -0.27277, 19.242783], [6.707766, 8.457527, 19.160946], [9.614304, 5.505709, 19.167227], [6.653164, -0.255445, 19.165053], [5.810213, 2.910722, 0.013704], [5.821821, 5.819567, 0.017419], [2.906006, 0.0182, 0.026592], [11.027687, 6.976628, 21.224138], [5.803453, 0.02287, 0.015794], [7.261067, 4.377734, 2.067351], [7.271066, 7.272612, 2.061083], [4.328144, 1.477458, 2.063707], [7.259018, -1.445384, 2.049377], [4.356757, 7.269625, 2.023927], [8.709302, 5.823499, 4.07752], [5.778776, 0.090143, 4.119967], [5.818988, 2.892348, 4.020323], [5.729628, 5.794553, 4.118859], [2.876334, -0.000269, 4.020108], [7.175986, 1.5414, 14.726649], [6.661793, 5.537054, 14.990634], [3.238153, 0.829387, 14.737172], [8.449466, 7.910068, 14.71038], [10.650708, 6.069476, 14.715945], [6.363255, 7.535982, 12.749102], [8.651994, 5.833301, 12.704839], [5.187923, 1.206963, 12.698507], [7.563388, -0.553617, 12.751018], [6.932319, 3.549323, 12.75194], [5.487304, -0.818417, 10.696602], [10.754637, 6.145592, 10.696413], [7.239701, 1.481126, 10.737544], [6.614332, 5.527638, 10.679659], [3.143914, 0.90448, 10.679213], [7.60566, -0.308816, 8.618282], [6.860689, 3.25845, 8.61891], [6.126189, 7.651044, 8.614667], [8.69499, 5.817364, 8.34439], [5.140222, 0.991483, 8.52794], [7.251076, 4.343354, 6.016412], [3.04838, 0.97131, 6.576261], [4.321489, -1.434005, 6.016849], [10.152759, 7.299439, 6.022294], [7.245094, 1.469098, 6.301146]]}}, {"cell": "Σ5(100) twist boundary with one La", "site": "in place of one Ag, 0.5 Å from site 3, with like sites only 2.85 Å apart, 13 neighbours at 3.01–3.47 Å and the next at 3.76", "energy_from_the_grain_eV": -0.925, "k_mesh": [4, 4, 2], "energy_eV": -759050.5860051529, "stress_GPa": [[-0.1577, 0.0281, 0.0374], [0.0281, -0.0117, 0.146], [0.0374, 0.146, -0.5492]], "total_site_moment_bohr_magnetons": 0.0, "start_made_by": "relaxation in the learned potential PET-OMat", "start_angstrom": {"symbols": ["Ag", "Ag", "Ag", "Ag", "Ag", "Ag", "Ag", "Ag", "Ag", "Ag", "Ag", "Ag", "Ag", "Ag", "Ag", "Ag", "Ag", "Ag", "Ag", "Ag", "Ag", "Ag", "Ag", "Ag", "Ag", "Ag", "Ag", "Ag", "Ag", "Ag", "Ag", "Ag", "Ag", "Ag", "Ag", "Ag", "Ag", "Ag", "Ag", "Ag", "Ag", "Ag", "Ag", "Ag", "Ag", "Ag", "Ag", "Ag", "Ag", "Ag", "Ag", "Ag", "Ag", "Ag", "Ag", "Ag", "Ag", "Ag", "Ag", "Ag", "Ag", "Ag", "Ag", "Ag", "Ag", "Ag", "Ag", "Ag", "Ag", "Ag", "Ag", "Ag", "Ag", "Ag", "Ag", "Ag", "Ag", "Ag", "Ag", "Ag", "Ag", "La", "Ag", "Ag", "Ag", "Ag", "Ag", "Ag", "Ag", "Ag", "Ag", "Ag", "Ag", "Ag", "Ag", "Ag", "Ag", "Ag", "Ag", "Ag"], "cell": [[8.707596, -2.902532, 0.0], [2.902532, 8.707596, 0.0], [2.322026, 1.161013, 21.199068]], "positions": [[11.047535, 4.011695, 16.937437], [5.113527, 3.986627, 17.15472], [5.264372, 6.876931, 17.166779], [2.211341, 1.033997, 17.006513], [10.976687, 1.040501, 17.137287], [12.458116, 5.444191, 19.136232], [6.645152, 5.465074, 19.19571], [9.578538, 2.59125, 19.151252], [3.72282, 2.52543, 19.170603], [3.717809, 5.472225, 19.137561], [-0.034887, -0.050254, 0.023286], [8.691114, -0.043117, 0.013251], [8.69466, 2.864778, 0.016222], [5.183419, 4.018017, 21.194177], [2.862528, 5.755778, 0.009631], [1.442518, 1.44427, 2.079273], [10.160026, 1.390396, 2.074698], [10.0951, 4.33669, 2.06634], [4.310815, 4.281931, 2.054389], [7.245698, 1.417196, 1.997868], [2.875145, 2.910949, 4.307436], [2.879858, 5.85602, 4.014737], [11.651555, 5.770096, 4.03367], [8.587452, -0.058075, 4.05823], [8.710136, 2.798724, 4.070196], [4.398294, 7.226739, 14.593133], [9.609384, -0.176032, 14.85829], [9.158637, 3.626604, 14.770613], [11.478935, 2.087156, 14.644924], [3.791539, 2.441683, 15.112315], [9.389913, 1.887866, 12.616088], [2.899042, 3.001936, 12.57034], [11.116317, 4.143215, 12.603616], [4.767293, 5.219046, 12.617999], [12.717547, 6.594837, 12.651134], [11.356622, 2.145612, 10.540931], [4.969569, 3.264818, 10.578321], [4.292386, 7.385774, 10.503405], [9.59707, -0.160962, 10.512421], [9.015801, 3.894398, 10.58355], [4.632303, 5.379293, 8.475171], [1.162344, 0.664306, 8.462658], [9.247446, 1.866359, 8.491313], [2.930687, 3.022307, 8.547886], [11.038065, 4.189738, 8.485518], [9.640522, -0.219509, 6.530407], [9.037632, 3.948672, 6.511143], [2.532685, 4.993272, 6.524123], [4.882779, 3.408752, 6.47135], [4.334506, 7.336893, 6.25063], [5.201382, 1.071515, 17.177155], [11.012556, 7.019498, 17.274413], [8.172691, 1.172735, 17.127632], [8.013371, 4.021307, 17.188287], [8.156622, 6.812491, 17.046156], [6.641641, 2.5496, 19.187738], [9.569989, -0.321878, 19.210291], [6.644034, 8.35911, 19.165597], [9.565, 5.440395, 19.146456], [6.621913, -0.333718, 19.202483], [5.782516, 2.85854, 0.009961], [5.783064, 5.743953, 0.017448], [2.870594, -0.042167, 0.017396], [11.001666, 6.912843, 21.187028], [5.77513, -0.039796, 0.023322], [7.254802, 4.345526, 2.075708], [7.252657, 7.192, 2.067868], [4.286443, 1.432274, 2.059895], [7.209065, -1.51851, 2.05794], [4.338395, 7.216404, 1.99778], [8.676174, 5.815186, 4.308109], [5.768125, 0.047094, 4.019821], [5.855327, 2.858249, 4.021326], [5.692363, 5.736194, 4.065427], [2.89253, -0.111848, 4.059583], [6.608225, 2.479888, 15.13081], [6.423155, 5.294968, 15.035463], [3.945354, -0.374695, 15.084074], [9.638763, 8.411611, 15.172726], [11.019111, 5.989619, 14.817574], [6.160387, 7.745608, 12.466441], [8.610877, 6.119378, 13.037688], [5.193003, 1.148905, 12.862038], [7.691575, -0.287222, 12.59534], [6.991393, 3.478789, 12.620074], [5.506813, -0.665076, 10.557782], [10.736998, 6.246289, 10.572452], [7.26455, 1.579011, 10.557342], [6.655866, 5.625513, 10.528591], [3.19953, 1.024255, 10.53822], [7.547445, -0.424257, 8.499407], [6.968526, 3.573193, 8.493774], [6.347932, 7.685678, 8.510913], [8.715067, 5.934295, 8.600519], [5.27111, 1.312749, 8.45017], [6.741553, 5.60557, 6.548715], [3.256882, 1.03624, 6.49134], [5.457167, -0.815309, 6.542538], [10.674934, 6.285993, 6.499173], [7.245679, 1.530075, 6.244365]]}, "relaxed_by_dft_angstrom": {"symbols": ["Ag", "Ag", "Ag", "Ag", "Ag", "Ag", "Ag", "Ag", "Ag", "Ag", "Ag", "Ag", "Ag", "Ag", "Ag", "Ag", "Ag", "Ag", "Ag", "Ag", "Ag", "Ag", "Ag", "Ag", "Ag", "Ag", "Ag", "Ag", "Ag", "Ag", "Ag", "Ag", "Ag", "Ag", "Ag", "Ag", "Ag", "Ag", "Ag", "Ag", "Ag", "Ag", "Ag", "Ag", "Ag", "Ag", "Ag", "Ag", "Ag", "Ag", "Ag", "Ag", "Ag", "Ag", "Ag", "Ag", "Ag", "Ag", "Ag", "Ag", "Ag", "Ag", "Ag", "Ag", "Ag", "Ag", "Ag", "Ag", "Ag", "Ag", "Ag", "Ag", "Ag", "Ag", "Ag", "Ag", "Ag", "Ag", "Ag", "Ag", "Ag", "La", "Ag", "Ag", "Ag", "Ag", "Ag", "Ag", "Ag", "Ag", "Ag", "Ag", "Ag", "Ag", "Ag", "Ag", "Ag", "Ag", "Ag", "Ag"], "cell": [[8.707596, -2.902532, 0.0], [2.902532, 8.707596, 0.0], [2.322026, 1.161013, 21.199068]], "positions": [[11.041574, 4.007879, 16.938553], [5.115981, 3.982435, 17.16498], [5.254407, 6.879095, 17.172173], [2.212641, 1.03776, 17.010214], [10.976946, 1.045044, 17.14142], [12.460292, 5.447278, 19.13944], [6.643023, 5.464229, 19.200564], [9.579283, 2.594539, 19.158801], [3.720686, 2.522409, 19.175525], [3.717019, 5.472122, 19.139331], [-0.036026, -0.051223, 0.027859], [8.690577, -0.04411, 0.014741], [8.698496, 2.865492, 0.018472], [5.179985, 4.017686, 21.195527], [2.860209, 5.75459, 0.011376], [1.442941, 1.440205, 2.080609], [10.157673, 1.389196, 2.07631], [10.097267, 4.335024, 2.07448], [4.309519, 4.28059, 2.052854], [7.24613, 1.417266, 1.995496], [2.87308, 2.909935, 4.312071], [2.88489, 5.848541, 4.012436], [11.651309, 5.76683, 4.034559], [8.591249, -0.061192, 4.056712], [8.711718, 2.797136, 4.072646], [4.401446, 7.223306, 14.590767], [9.611306, -0.176582, 14.864157], [9.16984, 3.605465, 14.777873], [11.485831, 2.081806, 14.642213], [3.794327, 2.444107, 15.117464], [9.396314, 1.889912, 12.610063], [2.907365, 2.994807, 12.562603], [11.116501, 4.143554, 12.596114], [4.773102, 5.214778, 12.614619], [12.709841, 6.601007, 12.652016], [11.353603, 2.142769, 10.530368], [4.970172, 3.264799, 10.569984], [4.286475, 7.383669, 10.494996], [9.598423, -0.162538, 10.501211], [9.017712, 3.901208, 10.584569], [4.631123, 5.376543, 8.470068], [1.160915, 0.663722, 8.452695], [9.246805, 1.869503, 8.483416], [2.932868, 3.022389, 8.538014], [11.034953, 4.19139, 8.47791], [9.637644, -0.219472, 6.524759], [9.038374, 3.95157, 6.501875], [2.526694, 4.998083, 6.517491], [4.884881, 3.414762, 6.462818], [4.332461, 7.336946, 6.244156], [5.206169, 1.073268, 17.188586], [11.012342, 7.019763, 17.276723], [8.178799, 1.178959, 17.132137], [8.023702, 4.029542, 17.188535], [8.152726, 6.823268, 17.058862], [6.645958, 2.551948, 19.192008], [9.566658, -0.321156, 19.217502], [6.645604, 8.357346, 19.175429], [9.567713, 5.44336, 19.149553], [6.625841, -0.331794, 19.208748], [5.782747, 2.860613, 0.012336], [5.784709, 5.739439, 0.01718], [2.87293, -0.040703, 0.018543], [11.002756, 6.910504, 21.194525], [5.774045, -0.036062, 0.025492], [7.25576, 4.340249, 2.078718], [7.251039, 7.190821, 2.065017], [4.28545, 1.433252, 2.062717], [7.2092, -1.519211, 2.057045], [4.339047, 7.212907, 1.992976], [8.676517, 5.817098, 4.308882], [5.769638, 0.042289, 4.014871], [5.850808, 2.854214, 4.020857], [5.697172, 5.733178, 4.064274], [2.893445, -0.114311, 4.058415], [6.611087, 2.486382, 15.137032], [6.397757, 5.289363, 15.050811], [3.940034, -0.372168, 15.091587], [9.641425, 8.416261, 15.177839], [11.035053, 5.985507, 14.830951], [6.152448, 7.758063, 12.458682], [8.603653, 6.1268, 13.069252], [5.191156, 1.137769, 12.878032], [7.6947, -0.274183, 12.59254], [6.986142, 3.463272, 12.615521], [5.503325, -0.662957, 10.562621], [10.73527, 6.251602, 10.575068], [7.268674, 1.57906, 10.545453], [6.65741, 5.620541, 10.526637], [3.196256, 1.024183, 10.526215], [7.543484, -0.422578, 8.493076], [6.969364, 3.573752, 8.483911], [6.34713, 7.683248, 8.506817], [8.716035, 5.93958, 8.595307], [5.268192, 1.313149, 8.442753], [6.740138, 5.608515, 6.543892], [3.258136, 1.033365, 6.482863], [5.453559, -0.811855, 6.532189], [10.674457, 6.290473, 6.490276], [7.242796, 1.529975, 6.238502]]}}, {"cell": "Σ5(100) twist boundary with one La", "site": "interstitial, with the grains slid, 12 neighbours at 2.90–3.40 Å and the next at 3.70", "energy_from_the_grain_eV": -0.419, "k_mesh": [4, 4, 2], "energy_eV": -766653.8552755079, "stress_GPa": [[-1.142, 0.1915, 0.1794], [0.1915, -1.2203, -0.2119], [0.1794, -0.2119, -1.6695]], "total_site_moment_bohr_magnetons": 0.0, "start_made_by": "relaxation in the learned potential PET-OMat", "start_angstrom": {"symbols": ["Ag", "Ag", "Ag", "Ag", "Ag", "Ag", "Ag", "Ag", "Ag", "Ag", "Ag", "Ag", "Ag", "Ag", "Ag", "Ag", "Ag", "Ag", "Ag", "Ag", "Ag", "Ag", "Ag", "Ag", "Ag", "Ag", "Ag", "Ag", "Ag", "Ag", "Ag", "Ag", "Ag", "Ag", "Ag", "Ag", "Ag", "Ag", "Ag", "Ag", "Ag", "Ag", "Ag", "Ag", "Ag", "Ag", "Ag", "Ag", "Ag", "Ag", "Ag", "Ag", "Ag", "Ag", "Ag", "Ag", "Ag", "Ag", "Ag", "Ag", "Ag", "Ag", "Ag", "Ag", "Ag", "Ag", "Ag", "Ag", "Ag", "Ag", "Ag", "Ag", "Ag", "Ag", "Ag", "Ag", "Ag", "Ag", "Ag", "Ag", "Ag", "Ag", "Ag", "Ag", "Ag", "Ag", "Ag", "Ag", "Ag", "Ag", "Ag", "Ag", "Ag", "Ag", "Ag", "Ag", "Ag", "Ag", "Ag", "Ag", "La"], "cell": [[8.707596, -2.902532, 0.0], [2.902532, 8.707596, 0.0], [2.322026, 1.161013, 21.199068]], "positions": [[11.117035, 3.460874, 17.140487], [5.447791, 3.691188, 17.261348], [5.249879, 6.526265, 17.189184], [2.683437, 0.648236, 17.314167], [11.2352, 0.541936, 16.932657], [12.688159, 5.072729, 19.272198], [6.837389, 5.149077, 19.297609], [9.788374, 2.202874, 19.270856], [3.972921, 2.244824, 19.252678], [3.925328, 5.085966, 19.229996], [0.208981, -0.395094, 0.078923], [8.929064, -0.39314, 0.120686], [8.916575, 2.500539, 0.078503], [5.409695, 3.667299, 21.292885], [3.102473, 5.400459, 0.124795], [1.699642, 1.040103, 2.155945], [10.360181, 1.06558, 2.146368], [10.344259, 3.940915, 2.14055], [4.55875, 3.917126, 2.072525], [7.492897, 1.083449, 2.10447], [3.070825, 2.589571, 4.190743], [3.222297, 5.442721, 4.072076], [11.792502, 5.389896, 4.100017], [8.884047, -0.479931, 4.074491], [8.998927, 2.430166, 4.312594], [4.115129, 7.50472, 14.75458], [9.232041, 0.295161, 14.650018], [9.320328, 4.27854, 14.764781], [11.220685, 2.280958, 14.650885], [4.597001, 3.375422, 14.690908], [9.137159, 2.186048, 12.582988], [2.762542, 3.351563, 12.529307], [11.033178, 4.238893, 12.484784], [4.658948, 5.544162, 12.712664], [12.78806, 6.853298, 12.314466], [11.216643, 2.400024, 10.473374], [4.832618, 3.600775, 10.583027], [4.242242, 7.602, 10.501445], [9.454001, 0.154392, 10.458209], [8.845532, 4.198684, 10.605504], [4.536676, 5.605534, 8.481691], [0.990878, 0.9594, 8.520983], [9.096458, 2.181713, 8.557109], [2.839742, 3.301729, 8.503132], [10.890632, 4.51292, 8.518156], [9.523116, 0.151879, 6.588382], [8.833751, 4.159593, 6.540481], [2.377814, 5.368858, 6.592848], [4.760271, 3.705822, 6.293627], [4.242555, 7.580785, 6.472492], [5.477765, 0.868345, 17.243314], [9.395384, 8.421125, 15.029657], [8.357909, 0.948703, 17.223854], [8.278715, 3.790203, 17.265845], [8.19904, 6.610252, 17.224698], [6.886413, 2.24318, 19.297794], [9.819072, -0.651864, 19.224386], [6.904684, 8.004975, 19.32737], [9.770679, 5.105228, 19.247216], [6.882739, -0.670831, 19.243134], [6.008897, 2.491347, 0.109033], [6.036779, 5.397995, 0.102397], [3.1125, -0.377114, 0.093221], [11.244523, 6.563004, 21.23863], [6.019168, -0.401951, 0.087951], [7.52512, 3.939548, 2.128139], [7.469212, 6.861608, 2.11027], [4.529302, 1.02643, 2.149017], [7.462833, -1.886325, 2.064474], [4.591595, 6.895362, 2.095432], [8.881336, 5.49972, 4.178614], [6.109946, -0.368849, 4.056003], [5.993086, 2.483344, 4.087829], [5.997664, 5.316714, 4.031496], [3.186607, -0.492517, 4.318399], [7.207769, 2.351058, 15.026969], [6.679038, 5.190798, 15.095463], [2.603332, 1.4546, 14.654845], [6.820919, 7.902366, 15.239095], [10.816117, 6.427283, 13.973659], [6.157235, 7.96016, 12.571876], [8.337771, 6.252186, 12.82174], [5.061268, 1.436531, 12.76011], [7.43729, -0.061519, 12.441128], [6.83164, 3.787028, 12.651503], [5.368678, -0.497142, 10.591874], [10.560706, 6.455028, 10.631625], [7.069979, 1.887054, 10.532043], [6.558443, 5.884677, 10.590246], [3.173308, 1.30441, 10.48533], [7.393243, -0.21002, 8.533071], [6.798263, 3.895663, 8.481793], [6.249492, 7.938918, 8.567261], [8.601366, 6.196119, 8.546851], [5.131607, 1.615672, 8.460758], [6.631069, 5.980884, 6.529066], [3.025844, 1.232031, 6.552783], [5.30411, -0.44612, 6.583411], [10.566143, 6.590956, 6.335613], [7.169164, 1.758467, 6.445145], [11.287421, 6.550018, 16.845412]]}, "relaxed_by_dft_angstrom": {"symbols": ["Ag", "Ag", "Ag", "Ag", "Ag", "Ag", "Ag", "Ag", "Ag", "Ag", "Ag", "Ag", "Ag", "Ag", "Ag", "Ag", "Ag", "Ag", "Ag", "Ag", "Ag", "Ag", "Ag", "Ag", "Ag", "Ag", "Ag", "Ag", "Ag", "Ag", "Ag", "Ag", "Ag", "Ag", "Ag", "Ag", "Ag", "Ag", "Ag", "Ag", "Ag", "Ag", "Ag", "Ag", "Ag", "Ag", "Ag", "Ag", "Ag", "Ag", "Ag", "Ag", "Ag", "Ag", "Ag", "Ag", "Ag", "Ag", "Ag", "Ag", "Ag", "Ag", "Ag", "Ag", "Ag", "Ag", "Ag", "Ag", "Ag", "Ag", "Ag", "Ag", "Ag", "Ag", "Ag", "Ag", "Ag", "Ag", "Ag", "Ag", "Ag", "Ag", "Ag", "Ag", "Ag", "Ag", "Ag", "Ag", "Ag", "Ag", "Ag", "Ag", "Ag", "Ag", "Ag", "Ag", "Ag", "Ag", "Ag", "Ag", "La"], "cell": [[8.707596, -2.902532, 0.0], [2.902532, 8.707596, 0.0], [2.322026, 1.161013, 21.199068]], "positions": [[11.111625, 3.439609, 17.135021], [5.443283, 3.69247, 17.25936], [5.233214, 6.529062, 17.178806], [2.707922, 0.646334, 17.320212], [11.230311, 0.526905, 16.913146], [12.694437, 5.070226, 19.285081], [6.836731, 5.146153, 19.306638], [9.785222, 2.21142, 19.283057], [3.978543, 2.246512, 19.258342], [3.927485, 5.087914, 19.234994], [0.214087, -0.394334, 0.088462], [8.931111, -0.395293, 0.126555], [8.91923, 2.49833, 0.088721], [5.40572, 3.665775, 21.304441], [3.10409, 5.399919, 0.133536], [1.696026, 1.036039, 2.166601], [10.360603, 1.065394, 2.155161], [10.344112, 3.939696, 2.146157], [4.558321, 3.912848, 2.079744], [7.495884, 1.07923, 2.108848], [3.072592, 2.580524, 4.194773], [3.221589, 5.437621, 4.074384], [11.793223, 5.381934, 4.10413], [8.88686, -0.482711, 4.08063], [9.00024, 2.427497, 4.322336], [4.126353, 7.496976, 14.729749], [9.229617, 0.301063, 14.64219], [9.302912, 4.257597, 14.74314], [11.225882, 2.282236, 14.636719], [4.600769, 3.376362, 14.683213], [9.136237, 2.182438, 12.565893], [2.759591, 3.343537, 12.519437], [11.02163, 4.251957, 12.469833], [4.65147, 5.544953, 12.696068], [12.767361, 6.845737, 12.320351], [11.220076, 2.399924, 10.474092], [4.835461, 3.594579, 10.579476], [4.238691, 7.600999, 10.493992], [9.457, 0.153222, 10.454928], [8.837922, 4.204172, 10.598249], [4.536168, 5.603745, 8.477387], [0.986466, 0.963014, 8.515398], [9.101594, 2.186854, 8.559437], [2.841824, 3.307015, 8.502257], [10.88417, 4.514322, 8.514171], [9.526892, 0.159489, 6.58362], [8.829579, 4.164957, 6.537395], [2.380958, 5.377895, 6.58896], [4.763168, 3.707275, 6.28836], [4.237732, 7.590221, 6.477059], [5.497704, 0.866073, 17.246993], [9.388742, 8.436446, 15.014523], [8.369468, 0.959122, 17.227863], [8.284402, 3.801279, 17.263454], [8.197145, 6.612047, 17.229852], [6.884265, 2.24786, 19.304953], [9.82684, -0.64894, 19.236084], [6.90975, 7.999961, 19.336514], [9.771976, 5.106735, 19.255287], [6.889291, -0.669165, 19.252272], [6.008847, 2.491722, 0.120727], [6.038171, 5.393377, 0.112451], [3.115128, -0.378133, 0.100138], [11.244195, 6.563762, 21.248431], [6.018652, -0.395845, 0.096315], [7.524669, 3.937192, 2.137741], [7.469592, 6.8635, 2.118702], [4.526178, 1.023409, 2.160772], [7.462335, -1.886815, 2.067255], [4.595295, 6.891262, 2.100335], [8.883487, 5.492626, 4.17639], [6.111041, -0.372338, 4.060237], [5.99697, 2.477166, 4.091646], [5.999874, 5.314638, 4.037048], [3.185823, -0.493955, 4.332455], [7.205359, 2.353277, 15.029826], [6.675755, 5.197761, 15.090537], [2.600761, 1.453824, 14.655193], [6.825702, 7.904484, 15.233828], [10.798559, 6.416541, 13.990029], [6.156828, 7.964328, 12.562841], [8.338508, 6.25431, 12.806913], [5.066464, 1.435242, 12.75494], [7.438694, -0.079389, 12.430144], [6.834738, 3.788874, 12.647259], [5.364923, -0.489455, 10.583359], [10.557114, 6.456398, 10.6111], [7.073653, 1.883703, 10.530199], [6.554267, 5.887488, 10.583553], [3.158311, 1.303672, 10.48271], [7.396315, -0.207025, 8.528818], [6.79896, 3.89685, 8.478224], [6.248523, 7.94046, 8.566695], [8.597973, 6.203618, 8.537485], [5.128581, 1.616525, 8.461496], [6.626171, 5.986358, 6.52765], [3.02403, 1.237113, 6.556569], [5.304111, -0.437005, 6.579332], [10.567092, 6.598714, 6.327627], [7.167419, 1.762523, 6.449556], [11.306173, 6.54945, 16.844605]]}}], "run_times": ["r²SCAN equation of state in the DFT code (1 atoms): 14 s on 16 vCPUs (Intel Xeon).", "vibrations with the learned potential PET-OMat (108 atoms): 63 s on 16 vCPUs (Intel Xeon).", "search for sites, and vibrations, with the learned potential PET-OMat, 4 runs (88 to 108 atoms): 81 to 491 s each on 16 vCPUs (AMD EPYC, Intel Xeon).", "r²SCAN relaxation, 15 runs (88 to 108 atoms): 119 to 1,042 s each on 16 vCPUs (AMD EPYC, Intel Xeon).", "search for the boundary's structure with the learned potential PET-OMat, 3 runs (88 to 100 atoms): 48 to 56 s each on 16 vCPUs (Intel Xeon)."]}